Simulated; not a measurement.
{"material": "Mo in Ti at 550 K", "family": "solutes at the grain boundaries of liners, plugs and other chip metals", "design": {"metal": "Ti", "solute": "Mo", "kelvin": 550}, "subject": "A solute's segregation to high-angle grain boundaries of a metal", "method": "The DFT code: r²SCAN with PAW at 420 eV and Gaussian smearing of 0.2 eV, extrapolated to none, with spin where the host is Co, and a starting spin on solutes that may keep one. One solute lies in a crystal of 96 to 128 atoms, or at one of three high-angle boundaries in a periodic bicrystal of 80 to 112. The learned potential PET-OMat (or PET-MAD, for Ti, and for O and F in Co, Mo and W) picks up to four sites at each, and DFT relaxes them. The boundaries' widths, the harmonic vibrations and the thermal expansion come from such a potential. White and Coghlan's isotherm combines the sites. Each energy is corrected, from DFT's stress, for the strain that the cell would release if the grain could swell or the boundary widen. The boundary's stiffness is the potential's.", "check_against_measurements": {"summary": "No usable free energy of one solute was found measured in any of these metals, so the checks are on others. On fourteen pairs in Cu, Ni, Al, Pt and Nb, the change between two solutes was 0.28 eV off, against 0.46 for predicting no change, and on ten in Fe it was 0.55 against 0.35, mostly since P and S were 1.1 and 0.7 eV too strong, with nearly every large change in the right direction. The measured values were about 0.6 of ours, so the error grows with the strength. Four pairs in hcp metals were checked, which is too few for a verdict. Ca and Y in Mg (−0.37 and −0.25 eV) were near the −0.32 and −0.27 that we derived from single boundaries' profiles (Mouhib 2024, whose own value from the peak is about −0.16, and Robson 2016). Co and Cr in Zr were too strong by 1.2 and 0.5 eV, against tracer diffusion's −0.07 and 0 (Corvalán Moya 2007), and the cause is unchecked. In an as-grown Ru film, which needn't be at equilibrium, one impurity that segregates in our calculation wasn't enriched at the boundaries (Wang and co-workers). Nothing checks the deepest site or the added volume, and the clean boundaries' energies, which the reports print, failed a check against hot metals, by threefold in W and Mo.", "properties": {"free energy of segregation to the boundaries": {"bar": "unchecked", "least_change_taken_as_resolved": "0.7 eV"}}, "failed": {"a clean boundary's energy": "an error in a change of 0.60 in the logarithm, against a bar of 0.30 and 0.50 for predicting no change"}}, "limits": "Three ordered boundaries stand for a polycrystal's. The sites fill independently, so solutes neither attract nor repel one another, beyond their own images 5 to 10 Å away. Whether the solute would dissolve or precipitate isn't tested. A site is set aside if the boundary rebuilds around it and stays so without the solute. In the small cell one grain can slide about 1 Å towards a solute. Such sites are kept, and their number is rough. A solute with no preference comes out near −0.05 eV, since the sites that are counted can make several monolayers. The boundaries in Ti, hcp Co and Au include twins or other boundaries of low energy, since some that are more general rebuild in the potential. r²SCAN in the DFT code gives hcp Co a fault of −75 mJ/m², against a measured 27 (Korner 1983), and magnetises Pd, which is held nonmagnetic here. The causes are unchecked. A solute with spin starts from one state in each cell, and no lower one is sought. In test cells of non-magnetic metals, of which only Cu's had a grain boundary, other starts lowered none by more than 0.13 eV, except Co in Au (0.7 eV). At the twist boundaries of Ti and hcp Co, the k-mesh lacks some of the cell's symmetry along its long axis, which the DFT code may warn of. The effect wasn't measured.", "values": [{"property": "volume that one dissolved atom adds", "value": -2.28, "unit": "Å³"}, {"property": "free energy of segregation to the boundaries", "value": -0.405, "unit": "eV"}, {"property": "segregation energy at the deepest site that was calculated", "value": -0.762, "unit": "eV"}], "free_energy_of_segregation_eV_by_kelvin": {"400": -0.456, "500": -0.422, "600": -0.388, "700": -0.354, "800": -0.322, "900": -0.291}, "report": "Ti is hcp here, with a = 2.935 Å, c = 4.637 Å and a bulk modulus of 118 GPa.\nIn the grain, Mo (in place of one Ti, 12 neighbours at 2.72–3.09 Å and the next at 3.81) changes the volume by -2.28 Å³, or -13% of one Ti atom's. The learned potential PET-MAD relaxed that cell, and r²SCAN relaxed it further.\nThe energy to move one Mo from the grain to each site, without vibrations, so that a negative one attracts it. The learned potential PET-MAD picked and first relaxed these sites, and r²SCAN in the DFT code relaxed them further wherever its forces asked for that. A site's number names a place in that clean boundary, and is the same for every solute in this metal. Its count can take in other sites that are nearly alike.\n  Σ13(31-40) tilt, clean 0.84 J/m² at 0 K:\n    -0.76 eV, counted as 2.0 sites/nm² (in place of one Ti, 0.2 Å from site 1, 3 neighbours at 2.30–2.60 Å and the next at 2.83)\n    -0.73 eV, counted as 6.1 sites/nm² (in place of one Ti, 0.2 Å from site 3, 3 neighbours at 2.29–2.59 Å and the next at 2.78)\n    -0.63 eV, counted as 2.0 sites/nm² (in place of one Ti, 0.2 Å from site 8, 8 neighbours at 2.27–2.98 Å and the next at 3.12)\n    +0.31 eV, counted as 2.0 sites/nm² (interstitial, 10 neighbours at 2.40–3.14 Å and the next at 3.37)\n  (10-11) twin, clean 0.12 J/m² at 0 K:\n    -0.49 eV, counted as 6.4 sites/nm² (in place of one Ti, 0.6 Å from site 2, with like sites only 2.94 Å apart, 7 neighbours at 2.61–2.69 Å and the next at 2.96)\n    -0.22 eV, counted as 6.4 sites/nm² (in place of one Ti, 0.4 Å from site 5, with like sites only 2.82 Å apart, 9 neighbours at 2.62–3.00 Å and the next at 3.27)\n    -0.18 eV, counted as 6.4 sites/nm² (in place of one Ti, 0.4 Å from site 3, with like sites only 2.87 Å apart, 10 neighbours at 2.61–3.14 Å and the next at 3.38)\n  Σ7(0001) twist, clean 0.39 J/m² at 0 K:\n    -0.41 eV, counted as 11.5 sites/nm² (in place of one Ti, 0.2 Å from site 2, with like sites only 2.93 Å apart, 12 neighbours at 2.62–3.35 Å and the next at 3.75)\n    -0.34 eV, counted as 11.5 sites/nm² (in place of one Ti, 0.1 Å from site 3, with like sites only 2.95 Å apart, 12 neighbours at 2.57–3.37 Å and the next at 3.79)\n    -0.28 eV, counted as 3.8 sites/nm² (in place of one Ti, 0.7 Å from site 1, with like sites only 2.60 Å apart, 11 neighbours at 2.54–3.09 Å and the next at 3.43)\nTo the three boundaries together, at 550 K and a quarter of a monolayer, the free energy of segregation is -0.40 eV. It would be -0.54 without the vibrations and thermal expansion, which are the learned potential's, on the structures that it relaxed.", "cells": [{"cell": "clean grain", "k_mesh": [5, 5, 4], "energy_eV": -240419.26746947475, "stress_GPa": [[-0.0823, -0.0, 0.0], [-0.0, -0.0823, 0.0], [0.0, 0.0, -0.0944]], "total_site_moment_bohr_magnetons": 0.0, "start_made_by": "the ideal lattice", "start_angstrom": {"symbols": ["Ti", "Ti", "Ti", "Ti", "Ti", "Ti", "Ti", "Ti", "Ti", "Ti", "Ti", "Ti", "Ti", "Ti", "Ti", "Ti", "Ti", "Ti", "Ti", "Ti", "Ti", "Ti", "Ti", "Ti", "Ti", "Ti", "Ti", "Ti", "Ti", "Ti", "Ti", "Ti", "Ti", "Ti", "Ti", "Ti", "Ti", "Ti", "Ti", "Ti", "Ti", "Ti", "Ti", "Ti", "Ti", "Ti", "Ti", "Ti", "Ti", "Ti", "Ti", "Ti", "Ti", "Ti", "Ti", "Ti", "Ti", "Ti", "Ti", "Ti", "Ti", "Ti", "Ti", "Ti", "Ti", "Ti", "Ti", "Ti", "Ti", "Ti", "Ti", "Ti", "Ti", "Ti", "Ti", "Ti", "Ti", "Ti", "Ti", "Ti", "Ti", "Ti", "Ti", "Ti", "Ti", "Ti", "Ti", "Ti", "Ti", "Ti", "Ti", "Ti", "Ti", "Ti", "Ti", "Ti"], "cell": [[11.7404, 0.0, 0.0], [-5.8702, 10.167485, 0.0], [0.0, 0.0, 13.9107]], "positions": [[0.0, 0.0, 0.0], [0.0, 1.694581, 2.31845], [0.0, 0.0, 4.6369], [0.0, 1.694581, 6.95535], [0.0, 0.0, 9.2738], [0.0, 1.694581, 11.59225], [-1.46755, 2.541871, 0.0], [-1.46755, 4.236452, 2.31845], [-1.46755, 2.541871, 4.6369], [-1.46755, 4.236452, 6.95535], [-1.46755, 2.541871, 9.2738], [-1.46755, 4.236452, 11.59225], [-2.9351, 5.083742, 0.0], [-2.9351, 6.778323, 2.31845], [-2.9351, 5.083742, 4.6369], [-2.9351, 6.778323, 6.95535], [-2.9351, 5.083742, 9.2738], [-2.9351, 6.778323, 11.59225], [-4.40265, 7.625613, 0.0], [-4.40265, 9.320194, 2.31845], [-4.40265, 7.625613, 4.6369], [-4.40265, 9.320194, 6.95535], [-4.40265, 7.625613, 9.2738], [-4.40265, 9.320194, 11.59225], [2.9351, 0.0, 0.0], [2.9351, 1.694581, 2.31845], [2.9351, 0.0, 4.6369], [2.9351, 1.694581, 6.95535], [2.9351, 0.0, 9.2738], [2.9351, 1.694581, 11.59225], [1.46755, 2.541871, 0.0], [1.46755, 4.236452, 2.31845], [1.46755, 2.541871, 4.6369], [1.46755, 4.236452, 6.95535], [1.46755, 2.541871, 9.2738], [1.46755, 4.236452, 11.59225], [0.0, 5.083742, 0.0], [0.0, 6.778323, 2.31845], [0.0, 5.083742, 4.6369], [0.0, 6.778323, 6.95535], [0.0, 5.083742, 9.2738], [0.0, 6.778323, 11.59225], [-1.46755, 7.625613, 0.0], [-1.46755, 9.320194, 2.31845], [-1.46755, 7.625613, 4.6369], [-1.46755, 9.320194, 6.95535], [-1.46755, 7.625613, 9.2738], [-1.46755, 9.320194, 11.59225], [5.8702, 0.0, 0.0], [5.8702, 1.694581, 2.31845], [5.8702, 0.0, 4.6369], [5.8702, 1.694581, 6.95535], [5.8702, 0.0, 9.2738], [5.8702, 1.694581, 11.59225], [4.40265, 2.541871, 0.0], [4.40265, 4.236452, 2.31845], [4.40265, 2.541871, 4.6369], [4.40265, 4.236452, 6.95535], [4.40265, 2.541871, 9.2738], [4.40265, 4.236452, 11.59225], [2.9351, 5.083742, 0.0], [2.9351, 6.778323, 2.31845], [2.9351, 5.083742, 4.6369], [2.9351, 6.778323, 6.95535], [2.9351, 5.083742, 9.2738], [2.9351, 6.778323, 11.59225], [1.46755, 7.625613, 0.0], [1.46755, 9.320194, 2.31845], [1.46755, 7.625613, 4.6369], [1.46755, 9.320194, 6.95535], [1.46755, 7.625613, 9.2738], [1.46755, 9.320194, 11.59225], [8.8053, 0.0, 0.0], [8.8053, 1.694581, 2.31845], [8.8053, 0.0, 4.6369], [8.8053, 1.694581, 6.95535], [8.8053, 0.0, 9.2738], [8.8053, 1.694581, 11.59225], [7.33775, 2.541871, 0.0], [7.33775, 4.236452, 2.31845], [7.33775, 2.541871, 4.6369], [7.33775, 4.236452, 6.95535], [7.33775, 2.541871, 9.2738], [7.33775, 4.236452, 11.59225], [5.8702, 5.083742, 0.0], [5.8702, 6.778323, 2.31845], [5.8702, 5.083742, 4.6369], [5.8702, 6.778323, 6.95535], [5.8702, 5.083742, 9.2738], [5.8702, 6.778323, 11.59225], [4.40265, 7.625613, 0.0], [4.40265, 9.320194, 2.31845], [4.40265, 7.625613, 4.6369], [4.40265, 9.320194, 6.95535], [4.40265, 7.625613, 9.2738], [4.40265, 9.320194, 11.59225]]}, "relaxed_by_dft_angstrom": {"symbols": ["Ti", "Ti", "Ti", "Ti", "Ti", "Ti", "Ti", "Ti", "Ti", "Ti", "Ti", "Ti", "Ti", "Ti", "Ti", "Ti", "Ti", "Ti", "Ti", "Ti", "Ti", "Ti", "Ti", "Ti", "Ti", "Ti", "Ti", "Ti", "Ti", "Ti", "Ti", "Ti", "Ti", "Ti", "Ti", "Ti", "Ti", "Ti", "Ti", "Ti", "Ti", "Ti", "Ti", "Ti", "Ti", "Ti", "Ti", "Ti", "Ti", "Ti", "Ti", "Ti", "Ti", "Ti", "Ti", "Ti", "Ti", "Ti", "Ti", "Ti", "Ti", "Ti", "Ti", "Ti", "Ti", "Ti", "Ti", "Ti", "Ti", "Ti", "Ti", "Ti", "Ti", "Ti", "Ti", "Ti", "Ti", "Ti", "Ti", "Ti", "Ti", "Ti", "Ti", "Ti", "Ti", "Ti", "Ti", "Ti", "Ti", "Ti", "Ti", "Ti", "Ti", "Ti", "Ti", "Ti"], "cell": [[11.7404, 0.0, 0.0], [-5.8702, 10.167485, 0.0], [0.0, 0.0, 13.9107]], "positions": [[-0.0, -0.0, -0.0], [0.0, 1.694581, 2.31845], [-0.0, -0.0, 4.6369], [0.0, 1.694581, 6.95535], [-0.0, -0.0, 9.2738], [0.0, 1.694581, 11.59225], [-1.46755, 2.541871, -0.0], [-1.46755, 4.236452, 2.31845], [-1.46755, 2.541871, 4.6369], [-1.46755, 4.236452, 6.95535], [-1.46755, 2.541871, 9.2738], [-1.46755, 4.236452, 11.59225], [-2.9351, 5.083742, -0.0], [-2.9351, 6.778323, 2.31845], [-2.9351, 5.083742, 4.6369], [-2.9351, 6.778323, 6.95535], [-2.9351, 5.083742, 9.2738], [-2.9351, 6.778323, 11.59225], [-4.40265, 7.625613, -0.0], [-4.40265, 9.320194, 2.31845], [-4.40265, 7.625613, 4.6369], [-4.40265, 9.320194, 6.95535], [-4.40265, 7.625613, 9.2738], [-4.40265, 9.320194, 11.59225], [2.9351, -0.0, -0.0], [2.9351, 1.694581, 2.31845], [2.9351, -0.0, 4.6369], [2.9351, 1.694581, 6.95535], [2.9351, -0.0, 9.2738], [2.9351, 1.694581, 11.59225], [1.46755, 2.541871, -0.0], [1.46755, 4.236452, 2.31845], [1.46755, 2.541871, 4.6369], [1.46755, 4.236452, 6.95535], [1.46755, 2.541871, 9.2738], [1.46755, 4.236452, 11.59225], [-0.0, 5.083742, -0.0], [-0.0, 6.778323, 2.31845], [-0.0, 5.083742, 4.6369], [-0.0, 6.778323, 6.95535], [-0.0, 5.083742, 9.2738], [-0.0, 6.778323, 11.59225], [-1.46755, 7.625613, -0.0], [-1.46755, 9.320194, 2.31845], [-1.46755, 7.625613, 4.6369], [-1.46755, 9.320194, 6.95535], [-1.46755, 7.625613, 9.2738], [-1.46755, 9.320194, 11.59225], [5.8702, -0.0, -0.0], [5.8702, 1.694581, 2.31845], [5.8702, -0.0, 4.6369], [5.8702, 1.694581, 6.95535], [5.8702, -0.0, 9.2738], [5.8702, 1.694581, 11.59225], [4.40265, 2.541871, -0.0], [4.40265, 4.236452, 2.31845], [4.40265, 2.541871, 4.6369], [4.40265, 4.236452, 6.95535], [4.40265, 2.541871, 9.2738], [4.40265, 4.236452, 11.59225], [2.9351, 5.083742, -0.0], [2.9351, 6.778323, 2.31845], [2.9351, 5.083742, 4.6369], [2.9351, 6.778323, 6.95535], [2.9351, 5.083742, 9.2738], [2.9351, 6.778323, 11.59225], [1.46755, 7.625613, -0.0], [1.46755, 9.320194, 2.31845], [1.46755, 7.625613, 4.6369], [1.46755, 9.320194, 6.95535], [1.46755, 7.625613, 9.2738], [1.46755, 9.320194, 11.59225], [8.8053, -0.0, -0.0], [8.8053, 1.694581, 2.31845], [8.8053, -0.0, 4.6369], [8.8053, 1.694581, 6.95535], [8.8053, -0.0, 9.2738], [8.8053, 1.694581, 11.59225], [7.33775, 2.541871, -0.0], [7.33775, 4.236452, 2.31845], [7.33775, 2.541871, 4.6369], [7.33775, 4.236452, 6.95535], [7.33775, 2.541871, 9.2738], [7.33775, 4.236452, 11.59225], [5.8702, 5.083742, -0.0], [5.8702, 6.778323, 2.31845], [5.8702, 5.083742, 4.6369], [5.8702, 6.778323, 6.95535], [5.8702, 5.083742, 9.2738], [5.8702, 6.778323, 11.59225], [4.40265, 7.625613, -0.0], [4.40265, 9.320194, 2.31845], [4.40265, 7.625613, 4.6369], [4.40265, 9.320194, 6.95535], [4.40265, 7.625613, 9.2738], [4.40265, 9.320194, 11.59225]]}}, {"cell": "grain with one Mo", "site": "in place of one Ti, 12 neighbours at 2.72–3.09 Å and the next at 3.81", "energy_from_the_grain_eV": 0.0, "k_mesh": [5, 5, 4], "energy_eV": -242881.92209839835, "stress_GPa": [[0.2439, 0.2922, -0.0], [0.2922, -0.0935, -0.0], [-0.0, -0.0, 0.0746]], "total_site_moment_bohr_magnetons": 0.0, "start_made_by": "relaxation in the learned potential PET-MAD", "start_angstrom": {"symbols": ["Mo", "Ti", "Ti", "Ti", "Ti", "Ti", "Ti", "Ti", "Ti", "Ti", "Ti", "Ti", "Ti", "Ti", "Ti", "Ti", "Ti", "Ti", "Ti", "Ti", "Ti", "Ti", "Ti", "Ti", "Ti", "Ti", "Ti", "Ti", "Ti", "Ti", "Ti", "Ti", "Ti", "Ti", "Ti", "Ti", "Ti", "Ti", "Ti", "Ti", "Ti", "Ti", "Ti", "Ti", "Ti", "Ti", "Ti", "Ti", "Ti", "Ti", "Ti", "Ti", "Ti", "Ti", "Ti", "Ti", "Ti", "Ti", "Ti", "Ti", "Ti", "Ti", "Ti", "Ti", "Ti", "Ti", "Ti", "Ti", "Ti", "Ti", "Ti", "Ti", "Ti", "Ti", "Ti", "Ti", "Ti", "Ti", "Ti", "Ti", "Ti", "Ti", "Ti", "Ti", "Ti", "Ti", "Ti", "Ti", "Ti", "Ti", "Ti", "Ti", "Ti", "Ti", "Ti", "Ti"], "cell": [[11.7404, 0.0, 0.0], [-5.8702, 10.167485, 0.0], [0.0, 0.0, 13.9107]], "positions": [[0.041083, 0.02707, 0.004883], [-0.007765, 1.673004, 2.318486], [0.002372, 0.00472, 4.648039], [-0.003104, 1.704338, 6.960233], [0.002372, 0.00472, 9.272427], [-0.007765, 1.673004, 11.60198], [-1.447577, 2.518884, 0.004883], [-1.46359, 4.236886, 2.318221], [-1.467644, 2.547561, 4.641018], [-1.471226, 4.240687, 6.960233], [-1.467644, 2.547561, 9.279448], [-1.46359, 4.236886, 11.602245], [-2.938192, 5.085308, 0.004883], [-2.935647, 6.786563, 2.318221], [-2.936099, 5.086517, 4.636906], [-2.936172, 6.778048, 6.960233], [-2.936099, 5.086517, 9.28356], [-2.935647, 6.786563, 11.602245], [-4.415473, 7.659431, 0.004883], [-4.428121, 9.329285, 2.318486], [-4.400672, 7.627714, 4.641018], [-4.398654, 9.317655, 6.960233], [-4.400672, 7.627714, 9.279448], [-4.428121, 9.329285, 11.60198], [2.909501, 0.004823, 0.004883], [2.94021, 1.700882, 2.325286], [2.935861, 0.000133, 4.6402], [2.925904, 1.692622, 6.960233], [2.935861, 0.000133, 9.280266], [2.94021, 1.700882, 11.59518], [1.456026, 2.522317, 0.004883], [1.463078, 4.236111, 2.318342], [1.465143, 2.54749, 4.6402], [1.467723, 4.239486, 6.960233], [1.465143, 2.54749, 9.280266], [1.463078, 4.236111, 11.602124], [0.002804, 5.093116, 0.004883], [0.005809, 6.785028, 2.320486], [-0.001052, 5.088045, 4.641152], [0.000911, 6.7822, 6.960233], [-0.001052, 5.088045, 9.279314], [0.005809, 6.785028, 11.59998], [-1.460932, 7.628382, 0.004883], [-1.472984, 9.321519, 2.318342], [-1.467252, 7.627578, 4.641152], [-1.467738, 9.323854, 6.960233], [-1.467252, 7.627578, 9.279314], [-1.472984, 9.321519, 11.602124], [5.880037, 0.006933, 0.004883], [5.864105, 1.6999, 2.324988], [5.871856, -0.000669, 4.636889], [5.865975, 1.694566, 6.960233], [5.871856, -0.000669, 9.283577], [5.864105, 1.6999, 11.595478], [4.396425, 2.541628, 0.004883], [4.401307, 4.233541, 2.324988], [4.398301, 2.542712, 4.644951], [4.397623, 4.237828, 6.960233], [4.398301, 2.542712, 9.275515], [4.401307, 4.233541, 11.595478], [2.943121, 5.093822, 0.004883], [2.944607, 6.790946, 2.316612], [2.932446, 5.090538, 4.636889], [2.936194, 6.779871, 6.960233], [2.932446, 5.090538, 9.283577], [2.944607, 6.790946, 11.603854], [1.479174, 7.635676, 0.004883], [1.480333, 9.327144, 2.316612], [1.469493, 7.630086, 4.640367], [1.466535, 9.325395, 6.960233], [1.469493, 7.630086, 9.280099], [1.480333, 9.327144, 11.603854], [8.864488, 0.014491, 0.004883], [8.787631, 1.709766, 2.329074], [8.80799, 0.002745, 4.640305], [8.807004, 1.695683, 6.960233], [8.80799, 0.002745, 9.280161], [8.787631, 1.709766, 11.591392], [7.345819, 2.539333, 0.004883], [7.332522, 4.236785, 2.324116], [7.333983, 2.544201, 4.646505], [7.337216, 4.239495, 6.960233], [7.333983, 2.544201, 9.273961], [7.332522, 4.236785, 11.59635], [5.869134, 5.097027, 0.004883], [5.871614, 6.760456, 2.329074], [5.867432, 5.084342, 4.646505], [5.869104, 6.784275, 6.960233], [5.867432, 5.084342, 9.273961], [5.871614, 6.760456, 11.591392], [4.441891, 7.674653, 0.004883], [4.429307, 9.338936, 2.321638], [4.40347, 7.631598, 4.640305], [4.39712, 9.320353, 6.960233], [4.40347, 7.631598, 9.280161], [4.429307, 9.338936, 11.598828]]}, "relaxed_by_dft_angstrom": {"symbols": ["Mo", "Ti", "Ti", "Ti", "Ti", "Ti", "Ti", "Ti", "Ti", "Ti", "Ti", "Ti", "Ti", "Ti", "Ti", "Ti", "Ti", "Ti", "Ti", "Ti", "Ti", "Ti", "Ti", "Ti", "Ti", "Ti", "Ti", "Ti", "Ti", "Ti", "Ti", "Ti", "Ti", "Ti", "Ti", "Ti", "Ti", "Ti", "Ti", "Ti", "Ti", "Ti", "Ti", "Ti", "Ti", "Ti", "Ti", "Ti", "Ti", "Ti", "Ti", "Ti", "Ti", "Ti", "Ti", "Ti", "Ti", "Ti", "Ti", "Ti", "Ti", "Ti", "Ti", "Ti", "Ti", "Ti", "Ti", "Ti", "Ti", "Ti", "Ti", "Ti", "Ti", "Ti", "Ti", "Ti", "Ti", "Ti", "Ti", "Ti", "Ti", "Ti", "Ti", "Ti", "Ti", "Ti", "Ti", "Ti", "Ti", "Ti", "Ti", "Ti", "Ti", "Ti", "Ti", "Ti"], "cell": [[11.7404, 0.0, 0.0], [-5.8702, 10.167485, 0.0], [0.0, 0.0, 13.9107]], "positions": [[0.251487, 0.148547, 0.004883], [-0.038984, 1.684791, 2.309036], [-3.1e-05, 0.003333, 4.635366], [-0.003856, 1.706135, 6.960233], [-3.1e-05, 0.003333, 9.2851], [-0.038984, 1.684791, 11.61143], [-1.495223, 2.544903, 0.004883], [-1.463288, 4.244371, 2.317035], [-1.473153, 2.552556, 4.645393], [-1.475859, 4.246472, 6.960233], [-1.473153, 2.552556, 9.275073], [-1.463288, 4.244371, 11.603431], [-2.935036, 5.08713, 0.004883], [-2.929014, 6.783081, 2.317035], [-2.948941, 5.079102, 4.630311], [-2.933479, 6.771145, 6.960233], [-2.948941, 5.079102, 9.290155], [-2.929014, 6.783081, 11.603431], [-4.416763, 7.605159, 0.004883], [-4.433523, 9.296355, 2.309036], [-4.3991, 7.620446, 4.645393], [-4.397474, 9.316105, 6.960233], [-4.3991, 7.620446, 9.275073], [-4.433523, 9.296355, 11.61143], [2.966235, -0.034465, 0.004883], [2.893159, 1.673717, 2.289688], [2.934818, -0.000441, 4.63178], [2.915451, 1.686588, 6.960233], [2.934818, -0.000441, 9.288686], [2.893159, 1.673717, 11.630778], [1.450368, 2.591094, 0.004883], [1.463536, 4.252811, 2.329556], [1.464125, 2.546874, 4.63178], [1.466071, 4.234696, 6.960233], [1.464125, 2.546874, 9.288686], [1.463536, 4.252811, 11.59091], [0.005279, 5.097101, 0.004883], [0.011546, 6.788341, 2.317408], [-0.00629, 5.092227, 4.643459], [0.011813, 6.788494, 6.960233], [-0.00629, 5.092227, 9.277007], [0.011546, 6.788341, 11.603058], [-1.456244, 7.628533, 0.004883], [-1.458292, 9.313566, 2.329556], [-1.466249, 7.620951, 4.643459], [-1.472712, 9.324819, 6.960233], [-1.466249, 7.620951, 9.277007], [-1.458292, 9.313566, 11.59091], [5.891507, 0.003802, 0.004883], [5.842757, 1.692698, 2.326163], [5.881993, -0.003705, 4.638951], [5.853643, 1.69597, 6.960233], [5.881993, -0.003705, 9.281515], [5.842757, 1.692698, 11.594303], [4.400484, 2.543972, 0.004883], [4.384396, 4.218654, 2.326163], [4.374179, 2.528785, 4.634949], [4.392672, 4.226445, 6.960233], [4.374179, 2.528785, 9.285517], [4.384396, 4.218654, 11.594303], [2.946144, 5.10532, 0.004883], [2.95658, 6.795108, 2.306856], [2.934886, 5.100835, 4.638951], [2.937723, 6.78447, 6.960233], [2.934886, 5.100835, 9.281515], [2.95658, 6.795108, 11.61361], [1.503444, 7.649689, 0.004883], [1.489924, 9.335431, 2.306856], [1.472299, 7.631707, 4.631908], [1.471282, 9.324419, 6.960233], [1.472299, 7.631707, 9.288558], [1.489924, 9.335431, 11.61361], [8.899457, 0.048834, 0.004883], [8.768562, 1.715905, 2.344748], [8.813449, 0.001541, 4.637098], [8.798595, 1.694799, 6.960233], [8.813449, 0.001541, 9.283368], [8.768562, 1.715905, 11.575718], [7.333569, 2.525191, 0.004883], [7.324343, 4.232063, 2.311105], [7.317246, 2.546178, 4.648671], [7.339, 4.240525, 6.960233], [7.317246, 2.546178, 9.271795], [7.324343, 4.232063, 11.609361], [5.850762, 5.093488, 0.004883], [5.867396, 6.740872, 2.344748], [5.860776, 5.068858, 4.648671], [5.864135, 6.777434, 6.960233], [5.860776, 5.068858, 9.271795], [5.867396, 6.740872, 11.575718], [4.489118, 7.687766, 0.004883], [4.438228, 9.344087, 2.323433], [4.405157, 7.636927, 4.637098], [4.40126, 9.322743, 6.960233], [4.405157, 7.636927, 9.283368], [4.438228, 9.344087, 11.597033]]}}, {"cell": "clean Σ13(31-40) tilt boundary", "k_mesh": [4, 3, 2], "energy_eV": -280478.9120762817, "stress_GPa": [[-3.136, -0.0759, -0.1435], [-0.0759, -0.3206, -0.0244], [-0.1435, -0.0244, -0.8672]], "total_site_moment_bohr_magnetons": 0.0, "start_made_by": "relaxation in the learned potential PET-MAD", "start_angstrom": {"symbols": ["Ti", "Ti", "Ti", "Ti", "Ti", "Ti", "Ti", "Ti", "Ti", "Ti", "Ti", "Ti", "Ti", "Ti", "Ti", "Ti", "Ti", "Ti", "Ti", "Ti", "Ti", "Ti", "Ti", "Ti", "Ti", "Ti", "Ti", "Ti", "Ti", "Ti", "Ti", "Ti", "Ti", "Ti", "Ti", "Ti", "Ti", "Ti", "Ti", "Ti", "Ti", "Ti", "Ti", "Ti", "Ti", "Ti", "Ti", "Ti", "Ti", "Ti", "Ti", "Ti", "Ti", "Ti", "Ti", "Ti", "Ti", "Ti", "Ti", "Ti", "Ti", "Ti", "Ti", "Ti", "Ti", "Ti", "Ti", "Ti", "Ti", "Ti", "Ti", "Ti", "Ti", "Ti", "Ti", "Ti", "Ti", "Ti", "Ti", "Ti", "Ti", "Ti", "Ti", "Ti", "Ti", "Ti", "Ti", "Ti", "Ti", "Ti", "Ti", "Ti", "Ti", "Ti", "Ti", "Ti", "Ti", "Ti", "Ti", "Ti", "Ti", "Ti", "Ti", "Ti", "Ti", "Ti", "Ti", "Ti", "Ti", "Ti", "Ti", "Ti"], "cell": [[9.2738, 0.0, 0.0], [0.0, 10.582654, 0.0], [2.086605, -4.938572, 19.524311]], "positions": [[8.28454, 0.054344, 15.128377], [10.50137, 6.194177, 14.885966], [7.538523, 2.852863, 15.818952], [10.363365, -1.494287, 15.483573], [8.005874, 5.680644, 16.382661], [10.213457, 1.228113, 16.4364], [7.984972, -2.030272, 17.153544], [10.044853, 4.093215, 16.814181], [7.900077, 0.761094, 18.014877], [10.309619, -3.689929, 17.655989], [7.80404, 3.67524, 18.53224], [10.24223, -0.876169, 18.376243], [7.956606, -4.107916, 19.294708], [10.191912, 2.090138, 19.084585], [1.199149, 3.616692, 0.462917], [3.434455, 9.814746, 0.252795], [1.148831, 6.582999, 1.17126], [3.587021, 2.03159, 1.015263], [1.081442, 9.396759, 1.891513], [3.490984, 4.945736, 1.532626], [1.346208, 1.613615, 2.733321], [3.40609, 7.737102, 2.393959], [1.177604, 4.478717, 3.111103], [3.385187, 0.026186, 3.164842], [1.027696, 7.201117, 4.06393], [3.852539, 2.853967, 3.72855], [0.889691, -0.487348, 4.661536], [3.106521, 5.652486, 4.419126], [9.22433, 2.667513, 14.161333], [3.19349, -2.632634, 14.402546], [8.777668, 5.357126, 13.477312], [1.925109, 0.89383, 13.749151], [9.54044, -2.452385, 12.815077], [2.073404, 3.833525, 13.125368], [9.078475, 0.382243, 12.218897], [2.203842, 6.518549, 12.106542], [9.113709, 3.333952, 11.418415], [2.378839, -1.214925, 11.834881], [9.151986, 6.068601, 10.530876], [2.144233, 1.670867, 11.042547], [9.231581, -1.655996, 10.125378], [2.240914, 4.457767, 10.149531], [9.150147, 1.249063, 9.397972], [2.15948, 7.362826, 9.422124], [9.246828, 4.035963, 8.504955], [2.239075, -0.361771, 9.016626], [9.012222, 6.921755, 7.712621], [2.277352, 2.372878, 8.129088], [9.187219, -0.811719, 7.44096], [2.312587, 5.324586, 7.328606], [9.317657, 1.873305, 6.422135], [1.850622, 8.159215, 6.732426], [9.465952, 4.813, 5.798351], [2.613393, 0.349703, 6.07019], [8.197571, 8.339464, 5.144956], [2.166732, 3.039317, 5.38617], [3.64764, 0.054344, 15.128377], [5.86447, 6.194177, 14.885966], [2.901623, 2.852863, 15.818952], [5.726465, -1.494287, 15.483573], [3.368974, 5.680644, 16.382661], [5.576557, 1.228113, 16.4364], [3.348072, -2.030272, 17.153544], [5.407953, 4.093215, 16.814181], [3.263177, 0.761094, 18.014877], [5.672719, -3.689929, 17.655989], [3.16714, 3.67524, 18.53224], [5.60533, -0.876169, 18.376243], [3.319706, -4.107916, 19.294708], [5.555012, 2.090138, 19.084585], [5.836049, 3.616692, 0.462917], [8.071355, 9.814746, 0.252795], [5.785731, 6.582999, 1.17126], [8.223921, 2.03159, 1.015263], [5.718342, 9.396759, 1.891513], [8.127884, 4.945736, 1.532626], [5.983108, 1.613615, 2.733321], [8.04299, 7.737102, 2.393959], [5.814504, 4.478717, 3.111103], [8.022087, 0.026186, 3.164842], [5.664596, 7.201117, 4.06393], [8.489439, 2.853967, 3.72855], [5.526591, -0.487348, 4.661536], [7.743421, 5.652486, 4.419126], [4.58743, 2.667513, 14.161333], [7.83039, -2.632634, 14.402546], [4.140768, 5.357126, 13.477312], [6.562009, 0.89383, 13.749151], [4.90354, -2.452385, 12.815077], [6.710304, 3.833525, 13.125368], [4.441575, 0.382243, 12.218897], [6.840742, 6.518549, 12.106542], [4.476809, 3.333952, 11.418415], [7.015739, -1.214925, 11.834881], [4.515086, 6.068601, 10.530876], [6.781133, 1.670867, 11.042547], [4.594681, -1.655996, 10.125378], [6.877814, 4.457767, 10.149531], [4.513247, 1.249063, 9.397972], [6.79638, 7.362826, 9.422124], [4.609928, 4.035963, 8.504955], [6.875975, -0.361771, 9.016626], [4.375322, 6.921755, 7.712621], [6.914252, 2.372878, 8.129088], [4.550319, -0.811719, 7.44096], [6.949487, 5.324586, 7.328606], [4.680757, 1.873305, 6.422135], [6.487522, 8.159215, 6.732426], [4.829052, 4.813, 5.798351], [7.250293, 0.349703, 6.07019], [3.560671, 8.339464, 5.144956], [6.803632, 3.039317, 5.38617]]}, "relaxed_by_dft_angstrom": {"symbols": ["Ti", "Ti", "Ti", "Ti", "Ti", "Ti", "Ti", "Ti", "Ti", "Ti", "Ti", "Ti", "Ti", "Ti", "Ti", "Ti", "Ti", "Ti", "Ti", "Ti", "Ti", "Ti", "Ti", "Ti", "Ti", "Ti", "Ti", "Ti", "Ti", "Ti", "Ti", "Ti", "Ti", "Ti", "Ti", "Ti", "Ti", "Ti", "Ti", "Ti", "Ti", "Ti", "Ti", "Ti", "Ti", "Ti", "Ti", "Ti", "Ti", "Ti", "Ti", "Ti", "Ti", "Ti", "Ti", "Ti", "Ti", "Ti", "Ti", "Ti", "Ti", "Ti", "Ti", "Ti", "Ti", "Ti", "Ti", "Ti", "Ti", "Ti", "Ti", "Ti", "Ti", "Ti", "Ti", "Ti", "Ti", "Ti", "Ti", "Ti", "Ti", "Ti", "Ti", "Ti", "Ti", "Ti", "Ti", "Ti", "Ti", "Ti", "Ti", "Ti", "Ti", "Ti", "Ti", "Ti", "Ti", "Ti", "Ti", "Ti", "Ti", "Ti", "Ti", "Ti", "Ti", "Ti", "Ti", "Ti", "Ti", "Ti", "Ti", "Ti"], "cell": [[9.2738, 0.0, 0.0], [0.0, 10.582654, 0.0], [2.086605, -4.938572, 19.524311]], "positions": [[8.266245, -0.003844, 15.125327], [10.488684, 6.119645, 14.911225], [7.601742, 2.863128, 15.837667], [10.343627, -1.551484, 15.533203], [7.991599, 5.681297, 16.443662], [10.244124, 1.194685, 16.413109], [7.950306, -2.040427, 17.19225], [10.093816, 4.073308, 16.882448], [7.910004, 0.767075, 17.980974], [10.285554, -3.683872, 17.661337], [7.833141, 3.657098, 18.557568], [10.222191, -0.878294, 18.394464], [7.947344, -4.088056, 19.29952], [10.214422, 2.043683, 19.083473], [1.176639, 3.663147, 0.464029], [3.443718, 9.794886, 0.247982], [1.16887, 6.585124, 1.153038], [3.55792, 2.049732, 0.989935], [1.105507, 9.390702, 1.886165], [3.481057, 4.939755, 1.566528], [1.297245, 1.633522, 2.665054], [3.440755, 7.747257, 2.355253], [1.146937, 4.512145, 3.134393], [3.399462, 0.025533, 3.103841], [1.047434, 7.258314, 4.0143], [3.789319, 2.843702, 3.709835], [0.902377, -0.412815, 4.636277], [3.124816, 5.710673, 4.422176], [9.23041, 2.62554, 14.116963], [3.206888, -2.692462, 14.452464], [8.82481, 5.311663, 13.444288], [1.936064, 0.812288, 13.72427], [9.512648, -2.419723, 12.813399], [2.11737, 3.764682, 13.100728], [9.10428, 0.410212, 12.159538], [2.169004, 6.491472, 12.125931], [9.143169, 3.333716, 11.389454], [2.366476, -1.235673, 11.780823], [9.128286, 6.096689, 10.534258], [2.159727, 1.670412, 11.020416], [9.245279, -1.649528, 10.119512], [2.241889, 4.450624, 10.15898], [9.149172, 1.256206, 9.388523], [2.145783, 7.356358, 9.427991], [9.231334, 4.036418, 8.527087], [2.262776, -0.389859, 9.013244], [9.024585, 6.942502, 7.76668], [2.247892, 2.373114, 8.158049], [9.222057, -0.784643, 7.421572], [2.286781, 5.296618, 7.387965], [9.273691, 1.942148, 6.446775], [1.878413, 8.126553, 6.734103], [9.454997, 4.894541, 5.823233], [2.566251, 0.395167, 6.103214], [8.184173, 8.399292, 5.095038], [2.160651, 3.08129, 5.43054], [3.629345, -0.003844, 15.125327], [5.851784, 6.119645, 14.911225], [2.964842, 2.863128, 15.837667], [5.706727, -1.551484, 15.533203], [3.354699, 5.681297, 16.443662], [5.607224, 1.194685, 16.413109], [3.313406, -2.040427, 17.19225], [5.456916, 4.073308, 16.882448], [3.273104, 0.767075, 17.980974], [5.648654, -3.683872, 17.661337], [3.196241, 3.657098, 18.557568], [5.585291, -0.878294, 18.394464], [3.310444, -4.088056, 19.29952], [5.577522, 2.043683, 19.083473], [5.813539, 3.663147, 0.464029], [8.080618, 9.794886, 0.247982], [5.80577, 6.585124, 1.153038], [8.19482, 2.049732, 0.989935], [5.742407, 9.390702, 1.886165], [8.117957, 4.939755, 1.566528], [5.934145, 1.633522, 2.665054], [8.077655, 7.747257, 2.355253], [5.783837, 4.512145, 3.134393], [8.036362, 0.025533, 3.103841], [5.684334, 7.258314, 4.0143], [8.426219, 2.843702, 3.709835], [5.539277, -0.412815, 4.636277], [7.761716, 5.710673, 4.422176], [4.59351, 2.62554, 14.116963], [7.843788, -2.692462, 14.452464], [4.18791, 5.311663, 13.444288], [6.572964, 0.812288, 13.72427], [4.875748, -2.419723, 12.813399], [6.75427, 3.764682, 13.100728], [4.46738, 0.410212, 12.159538], [6.805904, 6.491472, 12.125931], [4.506269, 3.333716, 11.389454], [7.003376, -1.235673, 11.780823], [4.491386, 6.096689, 10.534258], [6.796627, 1.670412, 11.020416], [4.608379, -1.649528, 10.119512], [6.878789, 4.450624, 10.15898], [4.512272, 1.256206, 9.388523], [6.782683, 7.356358, 9.427991], [4.594434, 4.036418, 8.527087], [6.899676, -0.389859, 9.013244], [4.387685, 6.942502, 7.76668], [6.884792, 2.373114, 8.158049], [4.585157, -0.784643, 7.421572], [6.923681, 5.296618, 7.387965], [4.636791, 1.942148, 6.446775], [6.515313, 8.126553, 6.734103], [4.818097, 4.894541, 5.823233], [7.203151, 0.395167, 6.103214], [3.547273, 8.399292, 5.095038], [6.797551, 3.08129, 5.43054]]}}, {"cell": "Σ13(31-40) tilt boundary with one Mo", "site": "in place of one Ti, 0.2 Å from site 1, 3 neighbours at 2.30–2.60 Å and the next at 2.83", "energy_from_the_grain_eV": -0.762, "k_mesh": [4, 3, 2], "energy_eV": -282942.3295650814, "stress_GPa": [[-3.0415, -0.0494, -0.2664], [-0.0494, -0.1992, -0.1269], [-0.2664, -0.1269, -0.7908]], "total_site_moment_bohr_magnetons": 0.0, "start_made_by": "relaxation in the learned potential PET-MAD", "start_angstrom": {"symbols": ["Ti", "Ti", "Ti", "Ti", "Ti", "Ti", "Ti", "Ti", "Ti", "Ti", "Ti", "Ti", "Ti", "Ti", "Ti", "Ti", "Ti", "Ti", "Ti", "Ti", "Ti", "Ti", "Ti", "Ti", "Ti", "Ti", "Ti", "Ti", "Ti", "Ti", "Ti", "Ti", "Ti", "Ti", "Ti", "Ti", "Ti", "Ti", "Ti", "Ti", "Ti", "Ti", "Ti", "Ti", "Ti", "Ti", "Ti", "Ti", "Ti", "Ti", "Ti", "Ti", "Ti", "Ti", "Ti", "Ti", "Ti", "Ti", "Ti", "Ti", "Ti", "Ti", "Ti", "Ti", "Ti", "Ti", "Ti", "Ti", "Ti", "Ti", "Ti", "Ti", "Ti", "Ti", "Ti", "Ti", "Ti", "Ti", "Ti", "Ti", "Ti", "Ti", "Ti", "Ti", "Ti", "Ti", "Ti", "Ti", "Mo", "Ti", "Ti", "Ti", "Ti", "Ti", "Ti", "Ti", "Ti", "Ti", "Ti", "Ti", "Ti", "Ti", "Ti", "Ti", "Ti", "Ti", "Ti", "Ti", "Ti", "Ti", "Ti", "Ti"], "cell": [[9.2738, 0.0, 0.0], [0.0, 10.582654, 0.0], [2.086605, -4.938572, 19.524311]], "positions": [[8.28747, 0.024071, 15.147375], [10.505503, 6.130089, 14.901024], [7.617568, 2.883927, 15.843926], [10.354956, -1.531642, 15.542993], [8.015948, 5.69732, 16.452137], [10.2584, 1.220568, 16.422527], [7.964631, -2.031237, 17.198052], [10.112813, 4.098475, 16.892645], [7.920751, 0.779192, 17.989389], [10.307209, -3.662753, 17.653015], [7.84244, 3.664382, 18.566072], [10.234889, -0.868061, 18.395837], [7.961723, -4.081463, 19.304462], [10.223708, 2.057634, 19.091779], [1.182117, 3.669047, 0.459843], [3.453576, 9.804011, 0.260864], [1.172271, 6.589944, 1.157561], [3.561479, 2.054729, 0.997692], [1.109404, 9.395567, 1.88841], [3.483015, 4.945046, 1.567545], [1.296322, 1.63074, 2.667897], [3.441204, 7.750067, 2.363064], [1.146898, 4.507733, 3.134645], [3.399905, 0.027784, 3.116514], [1.044223, 7.25345, 4.017572], [3.793622, 2.841222, 3.71727], [0.898985, -0.417784, 4.643185], [3.127146, 5.706878, 4.423502], [9.247498, 2.648004, 14.124387], [3.234922, -2.651473, 14.380441], [8.828457, 5.328856, 13.455548], [1.9444, 0.836645, 13.729466], [9.525539, -2.41098, 12.824587], [2.12986, 3.794429, 13.095882], [9.109097, 0.414256, 12.179168], [2.173029, 6.5236, 12.097827], [9.141118, 3.334217, 11.395979], [2.33656, -1.205106, 11.769586], [9.107047, 6.087117, 10.553803], [2.153775, 1.682369, 11.030078], [9.22732, -1.660022, 10.135103], [2.226936, 4.457952, 10.162312], [9.141123, 1.235973, 9.407119], [2.100305, 7.334329, 9.397203], [9.216601, 4.030451, 8.542531], [2.254754, -0.403902, 9.020523], [9.008651, 6.926357, 7.759198], [2.237659, 2.362242, 8.167225], [9.21175, -0.801788, 7.439594], [2.281023, 5.275638, 7.381172], [9.267215, 1.930171, 6.458867], [1.867634, 8.115417, 6.728388], [9.449386, 4.878919, 5.826255], [2.561455, 0.386173, 6.114524], [8.17792, 8.398806, 5.096953], [2.155371, 3.067185, 5.430418], [3.645862, 0.028117, 15.131255], [5.878198, 6.119834, 14.925219], [2.979971, 2.889955, 15.834121], [5.717987, -1.546033, 15.532453], [3.380925, 5.71945, 16.419137], [5.616866, 1.216053, 16.423462], [3.332867, -2.030418, 17.181697], [5.469826, 4.09214, 16.894757], [3.284072, 0.782883, 17.98201], [5.668466, -3.676061, 17.673957], [3.205608, 3.673259, 18.557642], [5.594631, -0.870492, 18.394963], [3.321234, -4.079701, 19.289559], [5.584449, 2.054978, 19.090975], [5.818531, 3.6679, 0.465088], [8.090203, 9.805431, 0.256108], [5.808519, 6.58818, 1.161464], [8.20104, 2.057741, 0.997361], [5.748207, 9.392345, 1.894851], [8.120849, 4.947453, 1.568549], [5.934118, 1.631552, 2.670825], [8.079722, 7.748836, 2.362728], [5.784631, 4.507956, 3.137436], [8.036395, 0.029473, 3.116094], [5.681699, 7.254998, 4.018592], [8.429678, 2.842271, 3.717451], [5.535628, -0.416737, 4.64692], [7.76118, 5.706914, 4.428933], [4.60499, 2.643492, 14.119251], [7.864491, -2.666586, 14.454778], [4.233618, 5.335682, 13.424036], [6.571306, 0.81327, 13.743131], [4.97044, -2.344749, 12.870303], [6.766769, 3.776199, 13.101121], [4.468465, 0.3992, 12.164017], [6.755178, 6.530324, 12.145851], [4.502159, 3.323966, 11.396231], [6.961629, -1.22926, 11.805363], [4.472417, 6.094584, 10.523053], [6.794502, 1.668784, 11.037318], [4.576667, -1.718828, 10.145293], [6.862011, 4.448042, 10.173663], [4.503568, 1.228429, 9.412105], [6.768115, 7.33636, 9.401087], [4.583372, 4.020698, 8.542512], [6.883636, -0.406524, 9.038131], [4.370873, 6.931312, 7.767273], [6.875206, 2.356762, 8.174178], [4.582199, -0.802147, 7.442782], [6.912773, 5.276423, 7.389108], [4.629987, 1.928007, 6.461585], [6.505975, 8.114792, 6.732709], [4.813127, 4.881082, 5.825802], [7.196722, 0.386484, 6.118229], [3.541516, 8.397834, 5.09883], [6.790846, 3.067827, 5.434942]]}, "relaxed_by_dft_angstrom": {"symbols": ["Ti", "Ti", "Ti", "Ti", "Ti", "Ti", "Ti", "Ti", "Ti", "Ti", "Ti", "Ti", "Ti", "Ti", "Ti", "Ti", "Ti", "Ti", "Ti", "Ti", "Ti", "Ti", "Ti", "Ti", "Ti", "Ti", "Ti", "Ti", "Ti", "Ti", "Ti", "Ti", "Ti", "Ti", "Ti", "Ti", "Ti", "Ti", "Ti", "Ti", "Ti", "Ti", "Ti", "Ti", "Ti", "Ti", "Ti", "Ti", "Ti", "Ti", "Ti", "Ti", "Ti", "Ti", "Ti", "Ti", "Ti", "Ti", "Ti", "Ti", "Ti", "Ti", "Ti", "Ti", "Ti", "Ti", "Ti", "Ti", "Ti", "Ti", "Ti", "Ti", "Ti", "Ti", "Ti", "Ti", "Ti", "Ti", "Ti", "Ti", "Ti", "Ti", "Ti", "Ti", "Ti", "Ti", "Ti", "Ti", "Mo", "Ti", "Ti", "Ti", "Ti", "Ti", "Ti", "Ti", "Ti", "Ti", "Ti", "Ti", "Ti", "Ti", "Ti", "Ti", "Ti", "Ti", "Ti", "Ti", "Ti", "Ti", "Ti", "Ti"], "cell": [[9.2738, 0.0, 0.0], [0.0, 10.582654, 0.0], [2.086605, -4.938572, 19.524311]], "positions": [[8.268493, 0.008011, 15.151168], [10.485821, 6.147327, 14.90541], [7.618148, 2.869621, 15.846833], [10.359194, -1.540625, 15.523996], [8.010242, 5.677148, 16.447935], [10.2498, 1.213065, 16.419952], [7.978526, -2.035868, 17.192974], [10.114915, 4.08769, 16.891731], [7.923222, 0.77271, 17.995123], [10.304536, -3.676625, 17.658942], [7.847489, 3.662004, 18.564733], [10.246197, -0.871258, 18.387938], [7.964704, -4.086128, 19.308472], [10.232115, 2.053043, 19.088478], [1.190434, 3.666042, 0.457174], [3.45784, 9.799274, 0.263396], [1.180815, 6.589074, 1.153924], [3.565792, 2.054782, 0.994555], [1.115027, 9.393247, 1.891781], [3.49589, 4.942029, 1.565107], [1.298689, 1.630655, 2.66066], [3.446145, 7.745443, 2.362699], [1.156908, 4.508569, 3.128552], [3.402811, 0.028206, 3.116465], [1.041587, 7.252227, 4.016756], [3.792779, 2.84157, 3.717677], [0.898638, -0.412053, 4.646485], [3.116229, 5.706549, 4.432574], [9.249092, 2.647003, 14.128496], [3.213636, -2.642628, 14.351002], [8.839875, 5.328107, 13.436168], [1.956916, 0.843506, 13.723581], [9.516149, -2.405124, 12.814141], [2.12187, 3.814665, 13.099959], [9.102083, 0.405548, 12.180581], [2.16119, 6.530615, 12.093675], [9.129316, 3.332087, 11.40329], [2.357915, -1.221053, 11.770491], [9.105009, 6.082819, 10.527453], [2.137996, 1.685174, 11.03514], [9.227303, -1.661683, 10.145131], [2.223366, 4.453697, 10.162821], [9.134109, 1.24211, 9.407388], [2.106495, 7.344696, 9.393488], [9.209933, 4.024979, 8.543274], [2.249871, -0.393877, 9.02446], [9.008999, 6.931264, 7.736547], [2.239158, 2.366525, 8.174005], [9.20462, -0.799388, 7.443579], [2.274144, 5.271997, 7.389982], [9.266547, 1.936857, 6.462941], [1.8675, 8.116873, 6.724389], [9.452472, 4.878018, 5.81613], [2.557318, 0.387634, 6.118435], [8.174461, 8.406136, 5.093354], [2.155624, 3.06942, 5.431899], [3.616277, 0.027262, 15.156514], [5.868364, 6.120997, 14.934449], [2.973363, 2.88482, 15.838662], [5.721284, -1.534546, 15.528168], [3.37772, 5.709279, 16.415834], [5.616771, 1.216367, 16.417795], [3.339715, -2.050298, 17.175552], [5.476247, 4.089131, 16.892705], [3.285956, 0.777401, 17.981593], [5.681497, -3.682104, 17.667498], [3.211467, 3.671725, 18.55727], [5.601339, -0.875384, 18.389215], [3.326223, -4.084301, 19.287559], [5.591844, 2.04921, 19.090745], [5.827365, 3.664088, 0.459799], [8.093237, 9.799956, 0.259648], [5.81793, 6.590718, 1.159973], [8.206494, 2.057957, 0.992832], [5.752059, 9.388424, 1.899824], [8.131707, 4.944335, 1.564132], [5.936462, 1.633952, 2.665372], [8.086027, 7.746718, 2.360726], [5.793581, 4.508453, 3.1348], [8.039549, 0.029626, 3.111922], [5.679047, 7.251252, 4.018996], [8.430375, 2.841379, 3.716252], [5.536064, -0.411164, 4.649818], [7.752137, 5.706744, 4.434966], [4.600698, 2.657453, 14.13422], [7.854682, -2.679855, 14.465176], [4.240124, 5.347673, 13.417847], [6.581544, 0.825681, 13.729275], [4.98071, -2.344009, 12.917008], [6.754583, 3.785059, 13.11538], [4.453712, 0.410318, 12.18895], [6.807882, 6.567273, 12.122235], [4.488606, 3.324868, 11.408085], [6.966296, -1.225325, 11.803704], [4.467437, 6.111584, 10.541387], [6.779668, 1.676253, 11.042177], [4.581203, -1.723597, 10.143462], [6.850447, 4.447192, 10.184485], [4.49981, 1.232738, 9.42333], [6.77326, 7.33115, 9.395504], [4.582407, 4.025582, 8.54227], [6.873997, -0.403703, 9.036235], [4.372042, 6.925599, 7.757438], [6.869641, 2.359498, 8.177054], [4.572594, -0.79779, 7.444913], [6.914113, 5.272452, 7.388312], [4.629198, 1.927944, 6.465508], [6.502421, 8.11884, 6.729726], [4.808541, 4.876299, 5.826048], [7.197541, 0.389143, 6.118847], [3.539648, 8.403638, 5.096708], [6.789643, 3.068848, 5.436034]]}}, {"cell": "Σ13(31-40) tilt boundary with one Mo", "site": "in place of one Ti, 0.2 Å from site 3, 3 neighbours at 2.29–2.59 Å and the next at 2.78", "energy_from_the_grain_eV": -0.726, "k_mesh": [4, 3, 2], "energy_eV": -282942.2939401247, "stress_GPa": [[-3.0979, -0.0236, 0.0195], [-0.0236, -0.1403, -0.031], [0.0195, -0.031, -0.8521]], "total_site_moment_bohr_magnetons": 0.0, "start_made_by": "relaxation in the learned potential PET-MAD", "start_angstrom": {"symbols": ["Ti", "Ti", "Ti", "Ti", "Ti", "Ti", "Ti", "Ti", "Ti", "Ti", "Ti", "Ti", "Ti", "Ti", "Ti", "Ti", "Ti", "Ti", "Ti", "Ti", "Ti", "Ti", "Ti", "Ti", "Ti", "Ti", "Ti", "Ti", "Ti", "Ti", "Ti", "Ti", "Ti", "Ti", "Ti", "Ti", "Ti", "Ti", "Ti", "Ti", "Ti", "Ti", "Ti", "Ti", "Ti", "Ti", "Ti", "Ti", "Ti", "Ti", "Ti", "Ti", "Ti", "Ti", "Ti", "Ti", "Ti", "Ti", "Ti", "Ti", "Ti", "Ti", "Ti", "Ti", "Ti", "Ti", "Ti", "Ti", "Ti", "Ti", "Ti", "Ti", "Ti", "Ti", "Ti", "Ti", "Ti", "Ti", "Ti", "Ti", "Ti", "Ti", "Ti", "Ti", "Ti", "Ti", "Mo", "Ti", "Ti", "Ti", "Ti", "Ti", "Ti", "Ti", "Ti", "Ti", "Ti", "Ti", "Ti", "Ti", "Ti", "Ti", "Ti", "Ti", "Ti", "Ti", "Ti", "Ti", "Ti", "Ti", "Ti", "Ti"], "cell": [[9.2738, 0.0, 0.0], [0.0, 10.582654, 0.0], [2.086605, -4.938572, 19.524311]], "positions": [[8.257902, 0.003381, 15.126748], [10.474247, 6.120223, 14.918359], [7.578825, 2.874767, 15.822706], [10.330248, -1.535012, 15.539668], [7.977691, 5.689881, 16.449422], [10.237703, 1.203311, 16.424325], [7.944442, -2.034275, 17.194189], [10.07749, 4.081378, 16.905597], [7.902362, 0.778953, 17.985015], [10.272091, -3.676441, 17.664153], [7.826748, 3.654176, 18.565223], [10.210901, -0.868125, 18.408872], [7.937261, -4.084197, 19.288054], [10.210392, 2.046503, 19.096159], [1.171511, 3.670819, 0.472078], [3.439029, 9.797282, 0.24389], [1.166643, 6.588056, 1.167265], [3.552851, 2.049354, 0.993576], [1.107246, 9.401312, 1.889044], [3.479527, 4.942968, 1.572196], [1.299697, 1.636212, 2.671836], [3.443045, 7.755966, 2.365556], [1.152402, 4.514042, 3.142686], [3.402096, 0.029986, 3.112783], [1.058071, 7.264684, 4.023942], [3.796237, 2.845795, 3.709636], [0.90804, -0.414231, 4.640445], [3.13956, 5.71455, 4.42047], [9.224318, 2.63397, 14.12442], [3.201217, -2.665321, 14.474996], [8.812772, 5.316554, 13.450089], [1.931079, 0.817344, 13.739741], [9.510642, -2.415683, 12.822947], [2.14435, 3.773126, 13.100852], [9.102741, 0.424502, 12.167835], [2.231927, 6.477206, 12.168462], [9.158652, 3.337242, 11.385343], [2.364107, -1.230471, 11.791612], [9.150713, 6.103008, 10.551476], [2.172565, 1.678094, 11.032617], [9.252546, -1.644718, 10.12902], [2.261036, 4.446547, 10.132607], [9.161969, 1.263559, 9.395669], [2.16297, 7.361313, 9.444953], [9.250964, 4.037323, 8.517039], [2.275024, -0.390265, 9.025814], [9.041352, 6.939922, 7.784459], [2.259895, 2.370602, 8.156368], [9.235214, -0.782291, 7.430927], [2.301893, 5.300908, 7.385379], [9.280096, 1.93904, 6.444075], [1.8867, 8.129805, 6.74396], [9.466028, 4.900448, 5.824967], [2.571739, 0.393537, 6.110962], [8.196658, 8.395375, 5.110213], [2.168835, 3.081555, 5.433575], [3.639637, 0.017304, 15.129187], [5.813541, 6.057894, 14.844729], [2.951215, 2.877559, 15.833893], [5.693981, -1.573289, 15.546893], [3.343375, 5.695841, 16.443833], [5.602426, 1.197178, 16.41871], [3.292472, -2.020204, 17.209132], [5.454169, 4.072811, 16.935766], [3.267619, 0.779684, 17.988579], [5.633366, -3.662613, 17.642742], [3.183003, 3.653986, 18.572078], [5.578024, -0.877775, 18.398662], [3.307134, -4.084897, 19.289015], [5.573876, 2.050029, 19.095136], [5.807137, 3.668129, 0.470308], [8.076464, 9.802305, 0.255819], [5.804764, 6.586783, 1.164624], [8.190152, 2.048753, 0.991956], [5.741258, 9.400434, 1.886692], [8.115728, 4.942371, 1.578109], [5.937004, 1.635841, 2.670727], [8.079672, 7.758896, 2.365403], [5.785926, 4.513898, 3.142369], [8.038816, 0.029196, 3.114424], [5.694879, 7.264585, 4.022904], [8.433504, 2.845915, 3.7092], [5.543807, -0.414947, 4.638624], [7.776092, 5.714786, 4.419148], [4.614867, 2.669913, 14.120286], [7.829844, -2.689633, 14.446594], [4.087669, 5.32406, 13.526066], [6.560479, 0.809104, 13.737589], [4.848334, -2.417663, 12.813897], [6.773288, 3.754963, 13.05767], [4.466417, 0.422093, 12.168978], [6.80826, 6.48195, 12.116855], [4.528614, 3.366427, 11.374478], [6.999041, -1.231962, 11.787145], [4.515761, 6.080398, 10.5503], [6.80367, 1.676284, 11.024095], [4.618096, -1.652499, 10.133569], [6.920111, 4.446419, 10.121153], [4.523326, 1.260132, 9.397061], [6.799519, 7.357134, 9.435697], [4.612116, 4.033223, 8.523083], [6.910281, -0.390373, 9.021363], [4.402362, 6.940506, 7.787334], [6.896116, 2.367272, 8.151413], [4.597229, -0.783296, 7.432499], [6.937021, 5.301005, 7.376547], [4.643062, 1.937094, 6.444563], [6.522725, 8.130261, 6.741284], [4.825889, 4.897732, 5.825853], [7.209351, 0.393091, 6.108275], [3.55889, 8.396987, 5.109516], [6.804864, 3.079865, 5.431115]]}, "relaxed_by_dft_angstrom": {"symbols": ["Ti", "Ti", "Ti", "Ti", "Ti", "Ti", "Ti", "Ti", "Ti", "Ti", "Ti", "Ti", "Ti", "Ti", "Ti", "Ti", "Ti", "Ti", "Ti", "Ti", "Ti", "Ti", "Ti", "Ti", "Ti", "Ti", "Ti", "Ti", "Ti", "Ti", "Ti", "Ti", "Ti", "Ti", "Ti", "Ti", "Ti", "Ti", "Ti", "Ti", "Ti", "Ti", "Ti", "Ti", "Ti", "Ti", "Ti", "Ti", "Ti", "Ti", "Ti", "Ti", "Ti", "Ti", "Ti", "Ti", "Ti", "Ti", "Ti", "Ti", "Ti", "Ti", "Ti", "Ti", "Ti", "Ti", "Ti", "Ti", "Ti", "Ti", "Ti", "Ti", "Ti", "Ti", "Ti", "Ti", "Ti", "Ti", "Ti", "Ti", "Ti", "Ti", "Ti", "Ti", "Ti", "Ti", "Mo", "Ti", "Ti", "Ti", "Ti", "Ti", "Ti", "Ti", "Ti", "Ti", "Ti", "Ti", "Ti", "Ti", "Ti", "Ti", "Ti", "Ti", "Ti", "Ti", "Ti", "Ti", "Ti", "Ti", "Ti", "Ti"], "cell": [[9.2738, 0.0, 0.0], [0.0, 10.582654, 0.0], [2.086605, -4.938572, 19.524311]], "positions": [[8.255301, -0.010217, 15.131794], [10.454003, 6.131645, 14.932188], [7.58169, 2.861776, 15.827712], [10.33652, -1.53901, 15.519017], [7.958395, 5.687008, 16.443823], [10.235934, 1.197188, 16.418086], [7.940778, -2.03321, 17.192787], [10.072264, 4.077312, 16.890399], [7.895854, 0.779206, 17.991157], [10.255711, -3.689429, 17.664135], [7.826931, 3.662515, 18.565617], [10.203242, -0.866411, 18.397923], [7.924397, -4.082277, 19.296553], [10.202619, 2.04884, 19.090503], [1.163494, 3.670557, 0.469047], [3.433205, 9.795648, 0.253299], [1.159628, 6.595872, 1.167143], [3.547282, 2.051312, 0.993732], [1.100714, 9.403583, 1.893857], [3.47179, 4.943616, 1.562804], [1.291945, 1.643791, 2.667064], [3.438328, 7.756571, 2.367743], [1.145268, 4.521345, 3.140793], [3.398298, 0.035635, 3.112298], [1.057296, 7.272283, 4.031394], [3.787304, 2.850173, 3.711], [0.90991, -0.404733, 4.640986], [3.140267, 5.717142, 4.413837], [9.215112, 2.605967, 14.09997], [3.199464, -2.667291, 14.457078], [8.812296, 5.294883, 13.444909], [1.936377, 0.810344, 13.739916], [9.499704, -2.433252, 12.795561], [2.129644, 3.777067, 13.145263], [9.111367, 0.407257, 12.166955], [2.192883, 6.429194, 12.16391], [9.182855, 3.34557, 11.385095], [2.375502, -1.233661, 11.789112], [9.162902, 6.108344, 10.538579], [2.186149, 1.673728, 11.045114], [9.26157, -1.636124, 10.113314], [2.262776, 4.465244, 10.120267], [9.169044, 1.269228, 9.395869], [2.190941, 7.37152, 9.463511], [9.261797, 4.040851, 8.497985], [2.284197, -0.38141, 9.024855], [9.055159, 6.948931, 7.794087], [2.270637, 2.373786, 8.160326], [9.236829, -0.769235, 7.424061], [2.307212, 5.315304, 7.374037], [9.28579, 1.949294, 6.439974], [1.899689, 8.13817, 6.757979], [9.465298, 4.914186, 5.823008], [2.57626, 0.399681, 6.112575], [8.199281, 8.398423, 5.111502], [2.1665, 3.087169, 5.435613], [3.631386, 0.009101, 15.133704], [5.847984, 6.031438, 14.831609], [2.966076, 2.867167, 15.843791], [5.692765, -1.590113, 15.530854], [3.329842, 5.678899, 16.440646], [5.595239, 1.187653, 16.418748], [3.277484, -2.027213, 17.199642], [5.453229, 4.073676, 16.915197], [3.259209, 0.776064, 17.995565], [5.620276, -3.66848, 17.647361], [3.180894, 3.660637, 18.568789], [5.568672, -0.883695, 18.389212], [3.298128, -4.082648, 19.297608], [5.567333, 2.046894, 19.094475], [5.798397, 3.670986, 0.467855], [8.069121, 9.803049, 0.261595], [5.799411, 6.59623, 1.165127], [8.182594, 2.052204, 0.984955], [5.733337, 9.403471, 1.892957], [8.108652, 4.943543, 1.567404], [5.929978, 1.64318, 2.666289], [8.074762, 7.761949, 2.36567], [5.778226, 4.521279, 3.139515], [8.03426, 0.034681, 3.114512], [5.693561, 7.271497, 4.031864], [8.423731, 2.850995, 3.70728], [5.544805, -0.404971, 4.642019], [7.776433, 5.716593, 4.409353], [4.624913, 2.648368, 14.107056], [7.856941, -2.707765, 14.457094], [4.05162, 5.319158, 13.594105], [6.567444, 0.783814, 13.744796], [4.848374, -2.430574, 12.811811], [6.765488, 3.745037, 13.055877], [4.4854, 0.417236, 12.176803], [6.813587, 6.446768, 12.126823], [4.534648, 3.398059, 11.372951], [7.00821, -1.254895, 11.78215], [4.525445, 6.07551, 10.57806], [6.813385, 1.674346, 11.033641], [4.62625, -1.635399, 10.129575], [6.931429, 4.448459, 10.118746], [4.530769, 1.273305, 9.402397], [6.807827, 7.360314, 9.447597], [4.622003, 4.050251, 8.513717], [6.916236, -0.383669, 9.023884], [4.414886, 6.944978, 7.79106], [6.903387, 2.372096, 8.152319], [4.600476, -0.774625, 7.431884], [6.946515, 5.312935, 7.372992], [4.647953, 1.948853, 6.444872], [6.537677, 8.13588, 6.756148], [4.827735, 4.906253, 5.827966], [7.21164, 0.399347, 6.107884], [3.563077, 8.400075, 5.113069], [6.803798, 3.085414, 5.431221]]}}, {"cell": "Σ13(31-40) tilt boundary with one Mo", "site": "in place of one Ti, 0.2 Å from site 8, 8 neighbours at 2.27–2.98 Å and the next at 3.12", "energy_from_the_grain_eV": -0.633, "k_mesh": [4, 3, 2], "energy_eV": -282942.2007691947, "stress_GPa": [[-3.1033, -0.0601, -0.2406], [-0.0601, -0.1753, 0.1061], [-0.2406, 0.1061, -0.8958]], "total_site_moment_bohr_magnetons": 0.0, "start_made_by": "relaxation in the learned potential PET-MAD", "start_angstrom": {"symbols": ["Ti", "Ti", "Ti", "Ti", "Ti", "Ti", "Ti", "Ti", "Ti", "Ti", "Ti", "Ti", "Ti", "Ti", "Ti", "Ti", "Ti", "Ti", "Ti", "Ti", "Ti", "Ti", "Ti", "Ti", "Ti", "Ti", "Ti", "Ti", "Ti", "Ti", "Ti", "Ti", "Ti", "Ti", "Ti", "Ti", "Ti", "Ti", "Ti", "Ti", "Ti", "Ti", "Ti", "Ti", "Ti", "Ti", "Ti", "Ti", "Ti", "Ti", "Ti", "Ti", "Ti", "Ti", "Mo", "Ti", "Ti", "Ti", "Ti", "Ti", "Ti", "Ti", "Ti", "Ti", "Ti", "Ti", "Ti", "Ti", "Ti", "Ti", "Ti", "Ti", "Ti", "Ti", "Ti", "Ti", "Ti", "Ti", "Ti", "Ti", "Ti", "Ti", "Ti", "Ti", "Ti", "Ti", "Ti", "Ti", "Ti", "Ti", "Ti", "Ti", "Ti", "Ti", "Ti", "Ti", "Ti", "Ti", "Ti", "Ti", "Ti", "Ti", "Ti", "Ti", "Ti", "Ti", "Ti", "Ti", "Ti", "Ti", "Ti", "Ti"], "cell": [[9.2738, 0.0, 0.0], [0.0, 10.582654, 0.0], [2.086605, -4.938572, 19.524311]], "positions": [[8.27134, 0.00694, 15.131063], [10.48948, 6.125474, 14.911879], [7.60206, 2.876169, 15.834909], [10.345085, -1.539727, 15.543623], [7.987539, 5.700829, 16.451037], [10.242317, 1.206542, 16.426185], [7.947858, -2.017301, 17.203173], [10.089432, 4.085397, 16.885073], [7.901784, 0.788214, 17.985466], [10.279851, -3.66245, 17.661105], [7.821834, 3.673722, 18.548337], [10.214672, -0.854889, 18.418176], [7.940881, -4.059746, 19.295606], [10.206266, 2.060983, 19.101881], [1.167229, 3.688144, 0.481218], [3.426336, 9.818558, 0.228426], [1.154439, 6.600616, 1.170446], [3.543601, 2.056706, 1.00668], [1.095727, 9.409971, 1.854659], [3.473976, 4.965962, 1.587127], [1.281668, 1.634605, 2.688504], [3.423939, 7.764455, 2.36019], [1.155847, 4.503491, 3.149487], [3.380991, 0.036127, 3.114828], [1.035551, 7.261136, 4.020194], [3.78695, 2.847622, 3.715798], [0.829376, -0.454229, 4.656276], [3.139149, 5.71286, 4.434657], [9.231247, 2.627714, 14.12126], [3.209198, -2.684571, 14.458893], [8.822293, 5.314245, 13.452737], [1.938274, 0.813952, 13.731868], [9.516766, -2.419826, 12.82019], [2.117239, 3.764596, 13.103034], [9.107741, 0.404184, 12.171829], [2.178199, 6.491739, 12.129659], [9.147314, 3.324815, 11.397253], [2.367728, -1.233647, 11.782362], [9.134577, 6.086148, 10.535955], [2.165262, 1.664076, 11.027746], [9.256371, -1.662032, 10.129948], [2.250763, 4.441471, 10.167985], [9.158985, 1.236483, 9.402346], [2.157813, 7.34339, 9.435224], [9.245573, 4.010434, 8.539314], [2.2802, -0.40243, 9.013553], [9.043562, 6.931179, 7.786963], [2.254389, 2.353474, 8.164857], [9.235768, -0.794952, 7.427252], [2.309641, 5.27746, 7.406092], [9.270773, 1.947749, 6.461603], [1.905832, 8.109013, 6.739886], [9.477408, 4.911675, 5.827564], [2.569609, 0.387117, 6.10935], [8.329599, 8.339319, 5.187315], [2.164979, 3.078511, 5.439911], [3.636142, 0.006137, 15.129424], [5.852694, 6.124604, 14.908594], [2.965703, 2.87534, 15.83771], [5.707437, -1.542543, 15.544102], [3.351961, 5.699724, 16.452246], [5.605177, 1.205158, 16.42237], [3.30663, -2.017861, 17.204862], [5.451105, 4.083986, 16.881959], [3.267074, 0.785832, 17.988883], [5.641309, -3.65967, 17.661549], [3.183608, 3.671234, 18.555505], [5.577516, -0.863834, 18.410659], [3.297845, -4.06465, 19.30212], [5.567067, 2.062462, 19.095731], [5.804343, 3.691047, 0.477483], [8.064732, 9.809148, 0.248518], [5.800276, 6.608828, 1.1622], [8.183165, 2.078318, 1.004134], [5.695144, 9.425203, 1.836183], [8.111395, 4.976184, 1.60889], [5.923872, 1.646561, 2.677316], [8.05431, 7.818606, 2.385204], [5.788553, 4.51571, 3.150482], [8.014757, 0.022061, 3.062243], [5.670352, 7.276907, 3.971038], [8.420607, 2.845135, 3.724884], [5.535625, -0.410856, 4.612896], [7.743477, 5.749813, 4.461231], [4.592915, 2.626186, 14.11856], [7.844746, -2.682967, 14.457405], [4.186537, 5.313682, 13.450923], [6.574438, 0.811574, 13.728064], [4.880395, -2.421339, 12.816075], [6.754357, 3.761549, 13.100231], [4.470372, 0.404482, 12.166478], [6.81466, 6.490505, 12.129325], [4.511104, 3.326584, 11.393948], [7.002508, -1.234525, 11.773879], [4.503435, 6.086896, 10.533326], [6.802734, 1.656166, 11.022008], [4.615557, -1.663278, 10.11239], [6.888452, 4.433279, 10.162336], [4.519404, 1.239761, 9.397934], [6.797903, 7.355552, 9.426186], [4.605474, 4.018608, 8.534072], [6.908338, -0.413407, 8.995098], [4.405528, 6.939029, 7.78062], [6.88748, 2.341298, 8.158941], [4.615543, -0.770683, 7.40809], [6.934252, 5.247502, 7.433839], [4.639758, 1.940386, 6.442486], [6.568817, 8.100935, 6.6547], [4.849161, 4.91388, 5.823865], [7.255547, 0.37011, 6.056701], [3.571596, 8.397188, 5.105802], [6.803361, 3.079476, 5.437557]]}, "relaxed_by_dft_angstrom": {"symbols": ["Ti", "Ti", "Ti", "Ti", "Ti", "Ti", "Ti", "Ti", "Ti", "Ti", "Ti", "Ti", "Ti", "Ti", "Ti", "Ti", "Ti", "Ti", "Ti", "Ti", "Ti", "Ti", "Ti", "Ti", "Ti", "Ti", "Ti", "Ti", "Ti", "Ti", "Ti", "Ti", "Ti", "Ti", "Ti", "Ti", "Ti", "Ti", "Ti", "Ti", "Ti", "Ti", "Ti", "Ti", "Ti", "Ti", "Ti", "Ti", "Ti", "Ti", "Ti", "Ti", "Ti", "Ti", "Mo", "Ti", "Ti", "Ti", "Ti", "Ti", "Ti", "Ti", "Ti", "Ti", "Ti", "Ti", "Ti", "Ti", "Ti", "Ti", "Ti", "Ti", "Ti", "Ti", "Ti", "Ti", "Ti", "Ti", "Ti", "Ti", "Ti", "Ti", "Ti", "Ti", "Ti", "Ti", "Ti", "Ti", "Ti", "Ti", "Ti", "Ti", "Ti", "Ti", "Ti", "Ti", "Ti", "Ti", "Ti", "Ti", "Ti", "Ti", "Ti", "Ti", "Ti", "Ti", "Ti", "Ti", "Ti", "Ti", "Ti", "Ti"], "cell": [[9.2738, 0.0, 0.0], [0.0, 10.582654, 0.0], [2.086605, -4.938572, 19.524311]], "positions": [[8.26562, 0.000708, 15.132712], [10.494591, 6.119831, 14.910294], [7.603181, 2.869564, 15.835763], [10.34061, -1.546469, 15.532559], [7.984191, 5.694748, 16.448877], [10.235154, 1.200275, 16.429271], [7.943768, -2.015516, 17.197223], [10.09003, 4.083445, 16.88207], [7.895783, 0.782494, 17.997229], [10.270697, -3.664598, 17.6632], [7.823559, 3.671059, 18.543313], [10.21062, -0.857437, 18.412861], [7.935229, -4.06429, 19.296432], [10.202392, 2.062683, 19.101213], [1.158832, 3.68532, 0.485167], [3.426472, 9.817279, 0.215332], [1.145971, 6.596615, 1.165309], [3.539637, 2.055851, 0.998726], [1.102581, 9.440574, 1.854886], [3.469452, 4.956035, 1.565101], [1.279577, 1.657331, 2.70164], [3.399663, 7.761805, 2.351787], [1.13973, 4.54024, 3.15102], [3.378856, 0.046963, 3.111951], [1.028309, 7.285104, 4.072895], [3.779295, 2.856897, 3.711085], [0.856179, -0.456865, 4.636443], [3.143948, 5.734046, 4.40806], [9.233055, 2.618444, 14.120305], [3.212103, -2.691355, 14.463326], [8.827334, 5.305947, 13.45756], [1.936804, 0.811001, 13.734914], [9.510173, -2.427273, 12.813272], [2.120763, 3.761713, 13.100604], [9.111289, 0.402845, 12.169377], [2.187105, 6.485837, 12.134733], [9.15463, 3.324383, 11.394306], [2.368425, -1.239465, 11.791671], [9.15004, 6.08174, 10.543451], [2.171317, 1.665671, 11.029515], [9.256625, -1.659052, 10.126436], [2.26293, 4.440156, 10.169996], [9.165012, 1.244285, 9.398431], [2.172746, 7.34583, 9.445116], [9.256925, 4.02721, 8.533846], [2.28023, -0.391602, 9.01937], [9.053766, 6.939502, 7.780395], [2.266267, 2.366837, 8.160538], [9.236099, -0.774208, 7.42113], [2.31758, 5.306, 7.406204], [9.278628, 1.973872, 6.442253], [1.940067, 8.128795, 6.774482], [9.493375, 4.926433, 5.820713], [2.558811, 0.404061, 6.105656], [8.317139, 8.299797, 5.254238], [2.182541, 3.103636, 5.447763], [3.629013, -1.2e-05, 15.131646], [5.859234, 6.116281, 14.904788], [2.96143, 2.871885, 15.838386], [5.703069, -1.549859, 15.531076], [3.348779, 5.695804, 16.453879], [5.60332, 1.19717, 16.419176], [3.299647, -2.019351, 17.199825], [5.449447, 4.074407, 16.871811], [3.261412, 0.785456, 17.992516], [5.637429, -3.663736, 17.656793], [3.181942, 3.670361, 18.554103], [5.569743, -0.871013, 18.400657], [3.292062, -4.058638, 19.296335], [5.563251, 2.061989, 19.093621], [5.802533, 3.677818, 0.472861], [8.062576, 9.812488, 0.248079], [5.795065, 6.61264, 1.164522], [8.1817, 2.067074, 1.005725], [5.693137, 9.407095, 1.839026], [8.098951, 4.97421, 1.601773], [5.920929, 1.629649, 2.670386], [8.072618, 7.820632, 2.383509], [5.770252, 4.511065, 3.140624], [8.009485, -0.00377, 3.094668], [5.669563, 7.277737, 3.953031], [8.405386, 2.855028, 3.728775], [5.546152, -0.417812, 4.621779], [7.697834, 5.722336, 4.475103], [4.593763, 2.616733, 14.118029], [7.848106, -2.690644, 14.462858], [4.189546, 5.304085, 13.45444], [6.57691, 0.807927, 13.725442], [4.878257, -2.431254, 12.808969], [6.758031, 3.757885, 13.101784], [4.470323, 0.398752, 12.166841], [6.825289, 6.478702, 12.134978], [4.523934, 3.320868, 11.392569], [7.00413, -1.238578, 11.773486], [4.519454, 6.086418, 10.541643], [6.807625, 1.648572, 11.023303], [4.610118, -1.661315, 10.113584], [6.895824, 4.431234, 10.160264], [4.524912, 1.243666, 9.392737], [6.819799, 7.353203, 9.443955], [4.614395, 4.021151, 8.524061], [6.912649, -0.419506, 8.994181], [4.428302, 6.950254, 7.806157], [6.902687, 2.340529, 8.161696], [4.582519, -0.778984, 7.405011], [6.941652, 5.265264, 7.41942], [4.649418, 1.931936, 6.437664], [6.53282, 8.102366, 6.650895], [4.840425, 4.917327, 5.823991], [7.25509, 0.377907, 6.067229], [3.561007, 8.422666, 5.074383], [6.789876, 3.075649, 5.441143]]}}, {"cell": "Σ13(31-40) tilt boundary with one Mo", "site": "interstitial, 10 neighbours at 2.40–3.14 Å and the next at 3.37", "energy_from_the_grain_eV": 0.314, "k_mesh": [4, 3, 2], "energy_eV": -285445.56889559055, "stress_GPa": [[-3.6394, -0.1763, 0.2353], [-0.1763, -1.8119, 0.0489], [0.2353, 0.0489, -1.9583]], "total_site_moment_bohr_magnetons": 0.0, "start_made_by": "relaxation in the learned potential PET-MAD", "start_angstrom": {"symbols": ["Ti", "Ti", "Ti", "Ti", "Ti", "Ti", "Ti", "Ti", "Ti", "Ti", "Ti", "Ti", "Ti", "Ti", "Ti", "Ti", "Ti", "Ti", "Ti", "Ti", "Ti", "Ti", "Ti", "Ti", "Ti", "Ti", "Ti", "Ti", "Ti", "Ti", "Ti", "Ti", "Ti", "Ti", "Ti", "Ti", "Ti", "Ti", "Ti", "Ti", "Ti", "Ti", "Ti", "Ti", "Ti", "Ti", "Ti", "Ti", "Ti", "Ti", "Ti", "Ti", "Ti", "Ti", "Ti", "Ti", "Ti", "Ti", "Ti", "Ti", "Ti", "Ti", "Ti", "Ti", "Ti", "Ti", "Ti", "Ti", "Ti", "Ti", "Ti", "Ti", "Ti", "Ti", "Ti", "Ti", "Ti", "Ti", "Ti", "Ti", "Ti", "Ti", "Ti", "Ti", "Ti", "Ti", "Ti", "Ti", "Ti", "Ti", "Ti", "Ti", "Ti", "Ti", "Ti", "Ti", "Ti", "Ti", "Ti", "Ti", "Ti", "Ti", "Ti", "Ti", "Ti", "Ti", "Ti", "Ti", "Ti", "Ti", "Ti", "Ti", "Mo"], "cell": [[9.2738, 0.0, 0.0], [0.0, 10.582654, 0.0], [2.086605, -4.938572, 19.524311]], "positions": [[8.243428, -0.010276, 15.149508], [10.462364, 6.113508, 14.916006], [7.590581, 2.843362, 15.887544], [10.32067, -1.553182, 15.518285], [7.971038, 5.667254, 16.456419], [10.236992, 1.170316, 16.427984], [7.9406, -2.019719, 17.201523], [10.082241, 4.069255, 16.880205], [7.924145, 0.763652, 18.026363], [10.28693, -3.660582, 17.612143], [7.851089, 3.653701, 18.57689], [10.23564, -0.904651, 18.379498], [7.963795, -4.047811, 19.26199], [10.247826, 2.056731, 19.038255], [1.247755, 3.674882, 0.485433], [3.473543, 9.812057, 0.208071], [1.186987, 6.590628, 1.225699], [3.590112, 2.011933, 1.039489], [1.192412, 9.51383, 1.855737], [3.565118, 4.970071, 1.64819], [1.344668, 1.696655, 2.706853], [3.508203, 7.761569, 2.382342], [1.297248, 4.5655, 3.196311], [3.412772, 0.03078, 3.179088], [1.262303, 7.34175, 4.091071], [3.826054, 2.81876, 3.77879], [0.890037, -0.388858, 4.595028], [3.420232, 5.776151, 4.641041], [9.194089, 2.613465, 14.164497], [3.182557, -2.70398, 14.475756], [8.803468, 5.295415, 13.446697], [1.905548, 0.816327, 13.739347], [9.453995, -2.437402, 12.805897], [2.07353, 3.758464, 13.187203], [9.068729, 0.386869, 12.166173], [2.111814, 6.475459, 12.144329], [9.095313, 3.281919, 11.460874], [2.316212, -1.261532, 11.823496], [9.037763, 6.08036, 10.525186], [2.102134, 1.651245, 11.047945], [9.181766, -1.676676, 10.102897], [2.102029, 4.421255, 10.251365], [9.083978, 1.290564, 9.397906], [2.090496, 7.295874, 9.424709], [9.122006, 4.018598, 8.496137], [2.164782, -0.404499, 9.065966], [8.892784, 6.910724, 7.756651], [2.197864, 2.332033, 8.165123], [9.214551, -0.794888, 7.39226], [2.141311, 5.277805, 7.424868], [9.267981, 1.954237, 6.465027], [1.942215, 8.089557, 6.809528], [9.327148, 4.999589, 5.744716], [2.491407, 0.350625, 6.139437], [8.189344, 8.375043, 5.045809], [2.103221, 3.058479, 5.464946], [3.583587, -0.011869, 15.179643], [5.814178, 6.123145, 14.948438], [2.943663, 2.847672, 15.896009], [5.683694, -1.532932, 15.539442], [3.334542, 5.661428, 16.47571], [5.603274, 1.182029, 16.467742], [3.316692, -2.033987, 17.198216], [5.447411, 4.063281, 16.914659], [3.284268, 0.772354, 18.032557], [5.654013, -3.657971, 17.660307], [3.220247, 3.636632, 18.608878], [5.601708, -0.884149, 18.438259], [3.351684, -4.059532, 19.263539], [5.604649, 2.024676, 19.145572], [5.821236, 3.676107, 0.504685], [8.118799, 9.844815, 0.159395], [5.913726, 6.626592, 1.188032], [8.23409, 2.024924, 0.941433], [5.764863, 9.516495, 1.811995], [8.173285, 4.808538, 1.442827], [5.98714, 1.74706, 2.706958], [8.22456, 8.041957, 2.243808], [5.796184, 4.613293, 3.295273], [8.052383, 0.120934, 3.073282], [5.847443, 7.487298, 3.746936], [8.462856, 2.93543, 3.692216], [5.611981, -0.354306, 4.576632], [8.180104, 5.907522, 3.669542], [4.560464, 2.614313, 14.201037], [7.822998, -2.697735, 14.488877], [4.169962, 5.30099, 13.476427], [6.553974, 0.810438, 13.762934], [4.847922, -2.436206, 12.837008], [6.711969, 3.742213, 13.202322], [4.416783, 0.368507, 12.248089], [6.771696, 6.488809, 12.213962], [4.406333, 3.291989, 11.529288], [6.95928, -1.224415, 11.82026], [4.439917, 6.067058, 10.579369], [6.724062, 1.64416, 11.091273], [4.522508, -1.666652, 10.170119], [6.789457, 4.359796, 10.349072], [4.429526, 1.176155, 9.495392], [6.713643, 7.442365, 9.550509], [4.38877, 3.950077, 8.800657], [6.848428, -0.321292, 9.05177], [4.432897, 6.773116, 7.73551], [6.753107, 2.387904, 8.185581], [4.486124, -0.862807, 7.567239], [6.581517, 5.93258, 5.845662], [4.659672, 1.659886, 6.441382], [6.559349, 8.413524, 6.887614], [4.552204, 4.267025, 6.254318], [7.265474, 0.455795, 6.090436], [3.706204, 8.470782, 5.170277], [6.798898, 3.107022, 5.512852], [6.731052, 5.265025, 8.096051]]}, "relaxed_by_dft_angstrom": {"symbols": ["Ti", "Ti", "Ti", "Ti", "Ti", "Ti", "Ti", "Ti", "Ti", "Ti", "Ti", "Ti", "Ti", "Ti", "Ti", "Ti", "Ti", "Ti", "Ti", "Ti", "Ti", "Ti", "Ti", "Ti", "Ti", "Ti", "Ti", "Ti", "Ti", "Ti", "Ti", "Ti", "Ti", "Ti", "Ti", "Ti", "Ti", "Ti", "Ti", "Ti", "Ti", "Ti", "Ti", "Ti", "Ti", "Ti", "Ti", "Ti", "Ti", "Ti", "Ti", "Ti", "Ti", "Ti", "Ti", "Ti", "Ti", "Ti", "Ti", "Ti", "Ti", "Ti", "Ti", "Ti", "Ti", "Ti", "Ti", "Ti", "Ti", "Ti", "Ti", "Ti", "Ti", "Ti", "Ti", "Ti", "Ti", "Ti", "Ti", "Ti", "Ti", "Ti", "Ti", "Ti", "Ti", "Ti", "Ti", "Ti", "Ti", "Ti", "Ti", "Ti", "Ti", "Ti", "Ti", "Ti", "Ti", "Ti", "Ti", "Ti", "Ti", "Ti", "Ti", "Ti", "Ti", "Ti", "Ti", "Ti", "Ti", "Ti", "Ti", "Ti", "Mo"], "cell": [[9.2738, 0.0, 0.0], [0.0, 10.582654, 0.0], [2.086605, -4.938572, 19.524311]], "positions": [[8.224481, -0.018165, 15.17953], [10.478043, 6.119972, 14.92321], [7.617983, 2.84346, 15.898917], [10.325508, -1.561189, 15.483714], [7.994638, 5.658547, 16.460633], [10.252376, 1.174133, 16.422394], [7.962209, -2.031712, 17.184964], [10.107875, 4.071355, 16.872579], [7.940522, 0.762343, 18.034562], [10.303421, -3.664175, 17.625159], [7.856693, 3.660664, 18.559669], [10.248048, -0.903451, 18.354927], [7.974743, -4.061426, 19.298273], [10.268093, 2.069335, 19.034036], [1.245158, 3.662133, 0.448931], [3.476217, 9.816806, 0.212892], [1.194777, 6.582257, 1.217322], [3.581634, 2.028402, 1.032801], [1.191152, 9.478452, 1.837162], [3.568368, 4.980348, 1.593698], [1.340647, 1.647771, 2.688535], [3.48897, 7.770225, 2.35954], [1.266964, 4.502821, 3.119206], [3.439038, -0.008575, 3.156694], [1.230731, 7.39584, 4.086378], [3.798086, 2.846927, 3.772456], [0.904085, -0.39525, 4.594553], [3.25541, 5.704605, 4.523602], [9.206384, 2.61433, 14.176078], [3.17692, -2.689061, 14.458978], [8.817254, 5.289558, 13.448257], [1.90737, 0.823289, 13.734001], [9.423481, -2.455835, 12.785413], [2.073556, 3.761382, 13.179674], [9.057933, 0.368598, 12.179856], [2.096909, 6.474993, 12.154408], [9.089695, 3.257713, 11.483031], [2.293629, -1.250359, 11.808556], [9.033699, 6.067593, 10.521625], [2.089558, 1.653985, 11.064145], [9.172852, -1.664949, 10.098697], [2.108283, 4.422332, 10.243031], [9.082241, 1.285233, 9.432189], [2.092672, 7.316604, 9.463153], [9.137495, 3.989093, 8.456676], [2.147959, -0.401874, 9.049399], [8.880508, 6.958543, 7.789818], [2.238112, 2.307182, 8.152049], [9.181095, -0.758559, 7.410005], [2.139508, 5.350848, 7.411539], [9.29795, 1.900374, 6.495981], [1.860211, 8.142627, 6.803242], [9.318567, 5.077315, 5.793834], [2.557065, 0.356322, 6.040317], [8.201641, 8.363925, 5.093964], [2.037778, 3.083883, 5.455533], [3.575857, -0.004708, 15.19676], [5.829529, 6.121385, 14.965854], [2.961512, 2.846322, 15.890975], [5.687795, -1.545228, 15.501757], [3.355116, 5.66584, 16.467399], [5.621543, 1.191191, 16.451655], [3.337097, -2.041208, 17.173397], [5.459606, 4.060772, 16.890039], [3.300885, 0.770334, 18.022902], [5.678601, -3.663629, 17.664632], [3.230355, 3.655893, 18.587749], [5.617334, -0.883175, 18.387184], [3.343526, -4.062796, 19.269717], [5.612173, 2.040793, 19.126226], [5.821457, 3.656521, 0.480689], [8.120191, 9.83537, 0.174092], [5.911135, 6.625371, 1.172388], [8.215764, 2.058396, 0.97621], [5.776497, 9.475246, 1.80899], [8.172381, 4.840807, 1.44031], [5.989533, 1.712623, 2.792992], [8.204529, 7.974333, 2.262272], [5.803279, 4.529224, 3.274708], [8.06077, 0.071599, 3.029163], [5.81344, 7.397841, 3.734308], [8.484439, 2.881864, 3.757455], [5.631506, -0.474368, 4.594051], [8.125932, 5.788471, 3.782286], [4.566914, 2.61662, 14.199858], [7.825381, -2.702495, 14.49107], [4.164787, 5.302146, 13.487513], [6.564159, 0.818896, 13.76255], [4.811459, -2.460523, 12.810927], [6.710493, 3.746223, 13.230027], [4.398328, 0.354605, 12.272419], [6.759249, 6.464463, 12.235443], [4.411763, 3.290158, 11.511308], [6.94383, -1.22632, 11.837682], [4.432205, 6.053335, 10.594205], [6.70458, 1.641152, 11.127236], [4.520992, -1.660615, 10.15811], [6.820901, 4.351886, 10.356492], [4.416369, 1.174244, 9.537077], [6.721196, 7.434763, 9.62351], [4.431844, 4.010397, 8.727177], [6.836814, -0.315332, 9.090986], [4.411412, 6.85636, 7.811414], [6.739923, 2.348106, 8.225456], [4.475384, -0.752771, 7.559131], [6.569646, 6.110141, 5.816692], [4.692455, 1.699962, 6.363812], [6.537557, 8.470109, 6.950043], [4.520869, 4.349214, 6.123633], [7.261967, 0.478674, 6.032208], [3.804865, 8.340564, 5.276923], [6.864204, 3.282903, 5.659771], [6.751743, 5.300568, 8.069152]]}}, {"cell": "clean (10-11) twin boundary", "k_mesh": [4, 6, 1], "energy_eV": -210366.14538684112, "stress_GPa": [[1.9174, 0.0083, -0.1148], [0.0083, -0.379, 0.297], [-0.1148, 0.297, -0.4918]], "total_site_moment_bohr_magnetons": 0.0, "start_made_by": "relaxation in the learned potential PET-MAD", "start_angstrom": {"symbols": ["Ti", "Ti", "Ti", "Ti", "Ti", "Ti", "Ti", "Ti", "Ti", "Ti", "Ti", "Ti", "Ti", "Ti", "Ti", "Ti", "Ti", "Ti", "Ti", "Ti", "Ti", "Ti", "Ti", "Ti", "Ti", "Ti", "Ti", "Ti", "Ti", "Ti", "Ti", "Ti", "Ti", "Ti", "Ti", "Ti", "Ti", "Ti", "Ti", "Ti", "Ti", "Ti", "Ti", "Ti", "Ti", "Ti", "Ti", "Ti", "Ti", "Ti", "Ti", "Ti", "Ti", "Ti", "Ti", "Ti", "Ti", "Ti", "Ti", "Ti", "Ti", "Ti", "Ti", "Ti", "Ti", "Ti", "Ti", "Ti", "Ti", "Ti", "Ti", "Ti", "Ti", "Ti", "Ti", "Ti", "Ti", "Ti", "Ti", "Ti", "Ti", "Ti", "Ti", "Ti"], "cell": [[8.8053, -0.0, 0.0], [-1.46755, 5.287906, 0.0], [-0.073378, 0.969449, 31.313173]], "positions": [[3.486124, 5.436102, 23.640529], [3.490704, 1.723911, 25.576501], [2.013436, 4.234139, 25.853377], [0.542851, 2.951038, 27.968863], [3.483304, 5.728514, 27.950425], [2.016021, 4.259084, 30.094539], [0.551189, 1.717879, 30.318815], [3.560421, 4.540173, 1.024664], [2.095589, 1.998968, 1.24894], [0.628306, 0.529538, 3.393053], [3.568759, 3.307015, 3.374616], [2.098174, 2.023913, 5.490102], [3.556006, 4.534141, 5.766978], [0.625486, 0.82195, 7.702949], [2.029194, 2.969499, 23.308551], [0.556047, 1.35005, 21.420337], [3.504996, 4.187497, 21.060325], [2.030999, 2.549173, 19.199311], [2.048123, 5.394744, 18.825165], [3.50841, 3.748591, 16.974285], [2.059592, 1.309107, 16.595718], [2.052018, 4.948945, 14.74776], [0.6032, 2.509461, 14.369194], [2.063487, 0.863308, 12.518314], [2.080611, 3.708879, 12.144168], [0.606614, 2.070555, 10.283154], [3.555563, 4.908002, 9.923141], [2.082416, 3.288553, 8.034928], [6.421224, 5.436102, 23.640529], [6.425804, 1.723911, 25.576501], [4.948536, 4.234139, 25.853377], [3.477951, 2.951038, 27.968863], [6.418404, 5.728514, 27.950425], [4.951121, 4.259084, 30.094539], [3.486289, 1.717879, 30.318815], [6.495521, 4.540173, 1.024664], [5.030689, 1.998968, 1.24894], [3.563406, 0.529538, 3.393053], [6.503859, 3.307015, 3.374616], [5.033274, 2.023913, 5.490102], [6.491106, 4.534141, 5.766978], [3.560586, 0.82195, 7.702949], [4.964294, 2.969499, 23.308551], [3.491147, 1.35005, 21.420337], [6.440096, 4.187497, 21.060325], [4.966099, 2.549173, 19.199311], [4.983223, 5.394744, 18.825165], [6.44351, 3.748591, 16.974285], [4.994692, 1.309107, 16.595718], [4.987118, 4.948945, 14.74776], [3.5383, 2.509461, 14.369194], [4.998587, 0.863308, 12.518314], [5.015711, 3.708879, 12.144168], [3.541714, 2.070555, 10.283154], [6.490663, 4.908002, 9.923141], [5.017516, 3.288553, 8.034928], [0.551024, 5.436102, 23.640529], [0.555604, 1.723911, 25.576501], [-0.921664, 4.234139, 25.853377], [6.413051, 2.951038, 27.968863], [0.548204, 5.728514, 27.950425], [-0.919079, 4.259084, 30.094539], [6.421389, 1.717879, 30.318815], [0.625321, 4.540173, 1.024664], [7.965789, 1.998968, 1.24894], [6.498506, 0.529538, 3.393053], [0.633659, 3.307015, 3.374616], [7.968374, 2.023913, 5.490102], [0.620906, 4.534141, 5.766978], [6.495686, 0.82195, 7.702949], [7.899394, 2.969499, 23.308551], [6.426247, 1.35005, 21.420337], [0.569896, 4.187497, 21.060325], [7.901199, 2.549173, 19.199311], [-0.886977, 5.394744, 18.825165], [0.57331, 3.748591, 16.974285], [7.929792, 1.309107, 16.595718], [-0.883082, 4.948945, 14.74776], [6.4734, 2.509461, 14.369194], [7.933687, 0.863308, 12.518314], [-0.854489, 3.708879, 12.144168], [6.476814, 2.070555, 10.283154], [0.620463, 4.908002, 9.923141], [-0.852684, 3.288553, 8.034928]]}, "relaxed_by_dft_angstrom": {"symbols": ["Ti", "Ti", "Ti", "Ti", "Ti", "Ti", "Ti", "Ti", "Ti", "Ti", "Ti", "Ti", "Ti", "Ti", "Ti", "Ti", "Ti", "Ti", "Ti", "Ti", "Ti", "Ti", "Ti", "Ti", "Ti", "Ti", "Ti", "Ti", "Ti", "Ti", "Ti", "Ti", "Ti", "Ti", "Ti", "Ti", "Ti", "Ti", "Ti", "Ti", "Ti", "Ti", "Ti", "Ti", "Ti", "Ti", "Ti", "Ti", "Ti", "Ti", "Ti", "Ti", "Ti", "Ti", "Ti", "Ti", "Ti", "Ti", "Ti", "Ti", "Ti", "Ti", "Ti", "Ti", "Ti", "Ti", "Ti", "Ti", "Ti", "Ti", "Ti", "Ti", "Ti", "Ti", "Ti", "Ti", "Ti", "Ti", "Ti", "Ti", "Ti", "Ti", "Ti", "Ti"], "cell": [[8.8053, 0.0, 0.0], [-1.46755, 5.287906, 0.0], [-0.073378, 0.969449, 31.313173]], "positions": [[3.495286, 5.414456, 23.63594], [3.494652, 1.707471, 25.536297], [2.023453, 4.215751, 25.852533], [0.554068, 2.956346, 27.962268], [3.489871, 5.748814, 27.931642], [2.02027, 4.261156, 30.074581], [0.552258, 1.728696, 30.354635], [3.559352, 4.529356, 0.988843], [2.09134, 1.996896, 1.268897], [0.621739, 0.509238, 3.411836], [3.557542, 3.301706, 3.381211], [2.088157, 2.042301, 5.490946], [3.552058, 4.550581, 5.807181], [0.616324, 0.843596, 7.707539], [2.031868, 2.946477, 23.2965], [0.565775, 1.336462, 21.414758], [3.506016, 4.17412, 21.056302], [2.039961, 2.541914, 19.194436], [2.046486, 5.387071, 18.822816], [3.515363, 3.746804, 16.9704], [2.055124, 1.305577, 16.597514], [2.056486, 4.952475, 14.745965], [0.596247, 2.511248, 14.373079], [2.065124, 0.870981, 12.520663], [2.071649, 3.716138, 12.149042], [0.605594, 2.083932, 10.287177], [3.545835, 4.92159, 9.92872], [2.079742, 3.311575, 8.046978], [6.430386, 5.414456, 23.63594], [6.429752, 1.707471, 25.536297], [4.958553, 4.215751, 25.852533], [3.489168, 2.956346, 27.962268], [6.424971, 5.748814, 27.931642], [4.95537, 4.261156, 30.074581], [3.487358, 1.728696, 30.354635], [6.494452, 4.529356, 0.988843], [5.02644, 1.996896, 1.268897], [3.556839, 0.509238, 3.411836], [6.492642, 3.301706, 3.381211], [5.023257, 2.042301, 5.490946], [6.487158, 4.550581, 5.807181], [3.551424, 0.843596, 7.707539], [4.966968, 2.946477, 23.2965], [3.500875, 1.336462, 21.414758], [6.441116, 4.17412, 21.056302], [4.975061, 2.541914, 19.194436], [4.981586, 5.387071, 18.822816], [6.450463, 3.746804, 16.9704], [4.990224, 1.305577, 16.597514], [4.991586, 4.952475, 14.745965], [3.531347, 2.511248, 14.373079], [5.000224, 0.870981, 12.520663], [5.006749, 3.716138, 12.149042], [3.540694, 2.083932, 10.287177], [6.480935, 4.92159, 9.92872], [5.014842, 3.311575, 8.046978], [0.560186, 5.414456, 23.63594], [0.559552, 1.707471, 25.536297], [-0.911647, 4.215751, 25.852533], [6.424268, 2.956346, 27.962268], [0.554771, 5.748814, 27.931642], [-0.91483, 4.261156, 30.074581], [6.422458, 1.728696, 30.354635], [0.624252, 4.529356, 0.988843], [7.96154, 1.996896, 1.268897], [6.491939, 0.509238, 3.411836], [0.622442, 3.301706, 3.381211], [7.958357, 2.042301, 5.490946], [0.616958, 4.550581, 5.807181], [6.486524, 0.843596, 7.707539], [7.902068, 2.946477, 23.2965], [6.435975, 1.336462, 21.414758], [0.570916, 4.17412, 21.056302], [7.910161, 2.541914, 19.194436], [-0.888614, 5.387071, 18.822816], [0.580263, 3.746804, 16.9704], [7.925324, 1.305577, 16.597514], [-0.878614, 4.952475, 14.745965], [6.466447, 2.511248, 14.373079], [7.935324, 0.870981, 12.520663], [-0.863451, 3.716138, 12.149042], [6.475794, 2.083932, 10.287177], [0.610735, 4.92159, 9.92872], [-0.855358, 3.311575, 8.046978]]}}, {"cell": "(10-11) twin boundary with one Mo", "site": "in place of one Ti, 0.6 Å from site 2, with like sites only 2.94 Å apart, 7 neighbours at 2.61–2.69 Å and the next at 2.96", "energy_from_the_grain_eV": -0.486, "k_mesh": [4, 6, 1], "energy_eV": -212829.28442492106, "stress_GPa": [[1.7939, -0.2055, -0.1168], [-0.2055, -0.1062, 0.3456], [-0.1168, 0.3456, -0.2323]], "total_site_moment_bohr_magnetons": 0.0, "start_made_by": "relaxation in the learned potential PET-MAD", "start_angstrom": {"symbols": ["Ti", "Ti", "Ti", "Ti", "Ti", "Ti", "Ti", "Ti", "Ti", "Ti", "Ti", "Ti", "Ti", "Ti", "Ti", "Ti", "Ti", "Ti", "Ti", "Ti", "Ti", "Ti", "Ti", "Ti", "Ti", "Ti", "Ti", "Ti", "Ti", "Ti", "Ti", "Ti", "Ti", "Ti", "Ti", "Ti", "Ti", "Ti", "Ti", "Ti", "Ti", "Ti", "Ti", "Ti", "Ti", "Ti", "Ti", "Ti", "Ti", "Ti", "Ti", "Ti", "Ti", "Ti", "Ti", "Ti", "Ti", "Ti", "Ti", "Ti", "Ti", "Ti", "Ti", "Ti", "Ti", "Ti", "Mo", "Ti", "Ti", "Ti", "Ti", "Ti", "Ti", "Ti", "Ti", "Ti", "Ti", "Ti", "Ti", "Ti", "Ti", "Ti", "Ti", "Ti"], "cell": [[8.8053, 0.0, 0.0], [-1.46755, 5.287906, 0.0], [-0.073378, 0.969449, 31.313173]], "positions": [[3.48149, 5.42194, 23.644757], [3.490261, 1.711451, 25.561591], [2.019109, 4.219324, 25.871622], [0.539145, 2.957192, 27.979005], [3.484824, 5.754511, 27.978936], [1.98949, 4.258927, 30.082555], [0.560126, 1.730056, 30.384238], [3.530828, 4.535354, 0.972072], [2.140811, 2.008545, 1.288801], [0.608353, 0.65328, 3.399233], [3.7645, 3.309053, 3.387505], [2.129068, 2.058156, 5.485213], [3.512829, 4.547507, 5.829116], [0.620946, 0.831899, 7.704154], [2.020751, 2.95153, 23.311771], [0.554135, 1.343479, 21.423026], [3.491791, 4.179976, 21.06431], [2.025439, 2.549006, 19.197633], [2.02957, 5.392529, 18.827798], [3.499259, 3.753299, 16.970344], [2.037127, 1.310435, 16.597353], [2.040644, 4.95789, 14.741527], [0.575753, 2.51672, 14.369627], [2.048267, 0.875801, 12.522112], [2.053584, 3.718558, 12.141128], [0.582393, 2.082193, 10.284382], [3.522526, 4.928169, 9.896393], [2.030009, 3.311202, 8.046068], [6.418695, 5.421763, 23.644121], [6.417711, 1.71196, 25.548096], [4.946006, 4.225006, 25.865689], [3.480579, 2.960862, 27.99037], [6.411436, 5.748564, 27.967537], [4.942313, 4.238161, 30.118055], [3.446527, 1.735534, 30.400726], [6.458051, 4.512681, 0.976098], [5.098853, 2.029029, 1.394568], [3.546735, 0.466821, 3.42603], [7.046643, 3.278654, 3.395513], [5.100245, 2.065679, 5.392394], [6.445982, 4.517453, 5.849083], [3.507403, 0.849389, 7.67144], [4.952933, 2.951988, 23.310171], [3.487472, 1.343933, 21.421283], [6.425885, 4.180819, 21.063158], [4.960759, 2.548978, 19.197427], [4.96523, 5.392944, 18.82755], [6.43378, 3.75289, 16.968787], [4.972201, 1.310739, 16.599197], [4.972522, 4.957909, 14.740412], [3.513524, 2.515507, 14.371549], [4.975515, 0.87515, 12.505677], [4.982022, 3.722276, 12.139797], [3.521083, 2.088641, 10.266603], [6.451934, 4.91959, 9.910664], [4.97934, 3.296357, 8.019274], [0.550119, 5.420997, 23.653661], [0.541997, 1.713823, 25.549785], [-0.927455, 4.22406, 25.866594], [6.409101, 2.959573, 27.966517], [0.549603, 5.754954, 27.942643], [-0.90467, 4.26404, 30.079694], [6.424277, 1.730993, 30.359956], [0.547502, 4.484557, 1.117024], [7.942346, 1.959095, 1.225289], [6.588809, 0.400708, 3.430348], [1.138735, 3.277218, 3.4046], [7.957137, 1.99217, 5.54309], [0.518794, 4.519473, 5.695136], [6.472384, 0.849772, 7.701132], [7.889534, 2.9527, 23.307859], [6.422609, 1.344926, 21.421434], [0.557372, 4.180343, 21.067406], [7.896274, 2.548728, 19.198317], [-0.904496, 5.393088, 18.827431], [0.564657, 3.752953, 16.969927], [7.906537, 1.311316, 16.59779], [-0.897579, 4.956936, 14.743404], [6.445051, 2.515459, 14.36651], [7.917321, 0.873125, 12.513953], [-0.885352, 3.719504, 12.141877], [6.451654, 2.082315, 10.286602], [0.593875, 4.926599, 9.932792], [-0.856047, 3.307171, 8.053679]]}, "relaxed_by_dft_angstrom": {"symbols": ["Ti", "Ti", "Ti", "Ti", "Ti", "Ti", "Ti", "Ti", "Ti", "Ti", "Ti", "Ti", "Ti", "Ti", "Ti", "Ti", "Ti", "Ti", "Ti", "Ti", "Ti", "Ti", "Ti", "Ti", "Ti", "Ti", "Ti", "Ti", "Ti", "Ti", "Ti", "Ti", "Ti", "Ti", "Ti", "Ti", "Ti", "Ti", "Ti", "Ti", "Ti", "Ti", "Ti", "Ti", "Ti", "Ti", "Ti", "Ti", "Ti", "Ti", "Ti", "Ti", "Ti", "Ti", "Ti", "Ti", "Ti", "Ti", "Ti", "Ti", "Ti", "Ti", "Ti", "Ti", "Ti", "Ti", "Mo", "Ti", "Ti", "Ti", "Ti", "Ti", "Ti", "Ti", "Ti", "Ti", "Ti", "Ti", "Ti", "Ti", "Ti", "Ti", "Ti", "Ti"], "cell": [[8.8053, 0.0, 0.0], [-1.46755, 5.287906, 0.0], [-0.073378, 0.969449, 31.313173]], "positions": [[3.478586, 5.413973, 23.646009], [3.485856, 1.707671, 25.557357], [2.009651, 4.212348, 25.870764], [0.531447, 2.943144, 27.985203], [3.47127, 5.741125, 27.972269], [1.963648, 4.249533, 30.101917], [0.560642, 1.721365, 30.382002], [3.524705, 4.535315, 0.988105], [2.189859, 2.011092, 1.294485], [0.608251, 0.726347, 3.391857], [3.826991, 3.347832, 3.380248], [2.181937, 2.057008, 5.46885], [3.512492, 4.565256, 5.804087], [0.619343, 0.844831, 7.700333], [2.022935, 2.941647, 23.311099], [0.554223, 1.334676, 21.424864], [3.494121, 4.171797, 21.065967], [2.026775, 2.541945, 19.200207], [2.031094, 5.386411, 18.83114], [3.497641, 3.747738, 16.974003], [2.034653, 1.305328, 16.599891], [2.038209, 4.955249, 14.74379], [0.57085, 2.51339, 14.376269], [2.040851, 0.876332, 12.525009], [2.043776, 3.712474, 12.146544], [0.572337, 2.081456, 10.278909], [3.523369, 4.922262, 9.904491], [2.020442, 3.306787, 8.029907], [6.418891, 5.413946, 23.647104], [6.414269, 1.707114, 25.544161], [4.939708, 4.216716, 25.864315], [3.461455, 2.950488, 27.986655], [6.390812, 5.746764, 27.964624], [4.917375, 4.229471, 30.118351], [3.460173, 1.717554, 30.385864], [6.431195, 4.508492, 0.986693], [5.126519, 2.015185, 1.3405], [3.578027, 0.510863, 3.406066], [7.056573, 3.301565, 3.388245], [5.117939, 2.070696, 5.429753], [6.436699, 4.529651, 5.828074], [3.519065, 0.833251, 7.687085], [4.95393, 2.94531, 23.308903], [3.489215, 1.334917, 21.422835], [6.429709, 4.172244, 21.066089], [4.963436, 2.542074, 19.201322], [4.966579, 5.385746, 18.830195], [6.43435, 3.747931, 16.970491], [4.969539, 1.30606, 16.604485], [4.969402, 4.956111, 14.747727], [3.510397, 2.51224, 14.376031], [4.965826, 0.872125, 12.507143], [4.975709, 3.718576, 12.152452], [3.508733, 2.090229, 10.268624], [6.440116, 4.923065, 9.918833], [4.968163, 3.29244, 8.015394], [0.548604, 5.410802, 23.65433], [0.54322, 1.712147, 25.550084], [-0.935028, 4.219526, 25.876648], [6.387848, 2.955469, 27.964894], [0.539755, 5.740703, 27.949627], [-0.938959, 4.255277, 30.065015], [6.425088, 1.722148, 30.339589], [0.529963, 4.498731, 1.117883], [7.974882, 1.966554, 1.195385], [6.585683, 0.481307, 3.420224], [1.211603, 3.301415, 3.393357], [7.979105, 2.011412, 5.567125], [0.515167, 4.526214, 5.689206], [6.484973, 0.849965, 7.721349], [7.891228, 2.946046, 23.31255], [6.424896, 1.335495, 21.425406], [0.55913, 4.171431, 21.068796], [7.897502, 2.541016, 19.200882], [-0.903804, 5.385447, 18.831198], [0.56505, 3.748566, 16.973728], [7.906335, 1.30673, 16.60187], [-0.90302, 4.953484, 14.744439], [6.439395, 2.51055, 14.36797], [7.912323, 0.875625, 12.514476], [-0.886344, 3.718491, 12.1424], [6.437202, 2.091027, 10.291133], [0.594051, 4.923734, 9.93949], [-0.881115, 3.319387, 8.065347]]}}, {"cell": "(10-11) twin boundary with one Mo", "site": "in place of one Ti, 0.4 Å from site 5, with like sites only 2.82 Å apart, 9 neighbours at 2.62–3.00 Å and the next at 3.27", "energy_from_the_grain_eV": -0.225, "k_mesh": [4, 6, 1], "energy_eV": -212829.02313084202, "stress_GPa": [[1.6799, -0.3509, -0.986], [-0.3509, 0.1751, 0.1495], [-0.986, 0.1495, -0.2154]], "total_site_moment_bohr_magnetons": 0.0, "start_made_by": "relaxation in the learned potential PET-MAD", "start_angstrom": {"symbols": ["Ti", "Ti", "Ti", "Ti", "Ti", "Mo", "Ti", "Ti", "Ti", "Ti", "Ti", "Ti", "Ti", "Ti", "Ti", "Ti", "Ti", "Ti", "Ti", "Ti", "Ti", "Ti", "Ti", "Ti", "Ti", "Ti", "Ti", "Ti", "Ti", "Ti", "Ti", "Ti", "Ti", "Ti", "Ti", "Ti", "Ti", "Ti", "Ti", "Ti", "Ti", "Ti", "Ti", "Ti", "Ti", "Ti", "Ti", "Ti", "Ti", "Ti", "Ti", "Ti", "Ti", "Ti", "Ti", "Ti", "Ti", "Ti", "Ti", "Ti", "Ti", "Ti", "Ti", "Ti", "Ti", "Ti", "Ti", "Ti", "Ti", "Ti", "Ti", "Ti", "Ti", "Ti", "Ti", "Ti", "Ti", "Ti", "Ti", "Ti", "Ti", "Ti", "Ti", "Ti"], "cell": [[8.8053, 0.0, 0.0], [-1.46755, 5.287906, 0.0], [-0.073378, 0.969449, 31.313173]], "positions": [[3.266129, 5.392611, 23.717874], [3.17169, 1.70919, 25.55754], [1.711408, 4.186778, 25.827737], [0.185841, 2.779682, 27.888381], [3.223562, 5.874037, 27.680639], [1.637052, 4.307027, 30.101856], [0.851552, 1.803195, 30.362125], [3.825819, 4.59257, 1.090789], [2.458684, 2.05447, 1.113588], [0.902911, 0.547353, 3.392047], [3.796161, 3.316374, 3.386983], [2.308578, 2.075543, 5.498082], [3.764376, 4.572643, 5.814363], [0.805397, 0.860511, 7.708195], [1.87634, 2.924719, 23.263214], [0.370783, 1.310382, 21.449491], [3.387072, 4.156203, 21.085999], [1.91845, 2.516417, 19.22294], [1.984252, 5.369264, 18.830798], [3.448137, 3.73126, 16.983733], [2.042908, 1.295937, 16.611592], [2.04528, 4.947221, 14.759255], [0.642297, 2.509066, 14.383905], [2.111993, 0.874481, 12.52989], [2.170321, 3.721205, 12.154157], [0.705804, 2.095328, 10.289561], [3.692578, 4.934801, 9.93041], [2.230666, 3.330168, 8.052983], [6.18236, 5.372121, 23.655717], [6.291725, 1.675804, 25.586246], [4.699678, 4.103764, 25.938378], [2.972535, 3.055803, 28.102638], [6.082428, 5.727569, 27.972214], [4.460294, 4.385657, 30.054411], [3.842841, 1.523198, 30.300977], [6.778624, 4.524882, 0.996724], [5.296778, 2.065641, 1.241843], [3.802458, 0.548609, 3.427424], [6.742978, 3.34829, 3.381334], [5.260513, 2.061264, 5.48737], [6.683661, 4.575525, 5.809094], [3.736724, 0.863823, 7.704143], [4.778221, 2.929377, 23.304006], [3.328823, 1.300351, 21.43396], [6.320994, 4.149248, 21.066154], [4.846569, 2.522537, 19.214552], [4.908688, 5.369515, 18.836703], [6.38087, 3.733414, 16.985628], [4.98087, 1.294833, 16.608648], [4.980533, 4.946923, 14.755986], [3.57602, 2.508291, 14.380472], [5.046758, 0.873536, 12.528298], [5.105375, 3.721573, 12.153276], [3.645234, 2.094967, 10.29013], [6.629932, 4.931481, 9.930586], [5.168339, 3.329861, 8.045976], [0.33821, 5.362281, 23.629433], [0.33109, 1.715517, 25.410221], [-1.2129, 4.222271, 25.963511], [6.039053, 2.921182, 28.110644], [0.432147, 5.666024, 27.966359], [-1.144427, 4.29869, 29.99373], [6.73012, 1.73182, 30.545044], [0.871005, 4.517292, 0.932387], [8.279586, 2.03161, 1.240158], [6.744477, 0.552647, 3.372004], [0.892547, 3.333572, 3.357714], [8.186198, 2.067014, 5.468874], [0.814355, 4.579069, 5.781651], [6.675625, 0.866056, 7.713288], [7.6941, 2.928057, 23.326002], [6.255736, 1.304167, 21.443521], [0.431114, 4.154291, 21.04521], [7.782248, 2.517717, 19.205878], [-0.96009, 5.370916, 18.835952], [0.511494, 3.73263, 16.990821], [7.912767, 1.295157, 16.604669], [-0.88817, 4.946727, 14.759884], [6.510556, 2.508641, 14.380727], [7.983357, 0.873686, 12.529227], [-0.764352, 3.720779, 12.157821], [6.58218, 2.094588, 10.293369], [0.754947, 4.93527, 9.933555], [-0.695373, 3.329831, 8.035275]]}, "relaxed_by_dft_angstrom": {"symbols": ["Ti", "Ti", "Ti", "Ti", "Ti", "Mo", "Ti", "Ti", "Ti", "Ti", "Ti", "Ti", "Ti", "Ti", "Ti", "Ti", "Ti", "Ti", "Ti", "Ti", "Ti", "Ti", "Ti", "Ti", "Ti", "Ti", "Ti", "Ti", "Ti", "Ti", "Ti", "Ti", "Ti", "Ti", "Ti", "Ti", "Ti", "Ti", "Ti", "Ti", "Ti", "Ti", "Ti", "Ti", "Ti", "Ti", "Ti", "Ti", "Ti", "Ti", "Ti", "Ti", "Ti", "Ti", "Ti", "Ti", "Ti", "Ti", "Ti", "Ti", "Ti", "Ti", "Ti", "Ti", "Ti", "Ti", "Ti", "Ti", "Ti", "Ti", "Ti", "Ti", "Ti", "Ti", "Ti", "Ti", "Ti", "Ti", "Ti", "Ti", "Ti", "Ti", "Ti", "Ti"], "cell": [[8.8053, 0.0, 0.0], [-1.46755, 5.287906, 0.0], [-0.073378, 0.969449, 31.313173]], "positions": [[3.281462, 5.393844, 23.712309], [3.230289, 1.704167, 25.597468], [1.729666, 4.178471, 25.823087], [0.258208, 2.784884, 27.925415], [3.257033, 5.790445, 27.726552], [1.624621, 4.30032, 30.129964], [0.816413, 1.771607, 30.346468], [3.771857, 4.632704, 1.085401], [2.450807, 2.071579, 1.114863], [0.865547, 0.561628, 3.39645], [3.793592, 3.335067, 3.384662], [2.300913, 2.085035, 5.497971], [3.738947, 4.578295, 5.807283], [0.793717, 0.863569, 7.707416], [1.909922, 2.908653, 23.28557], [0.39672, 1.311881, 21.452453], [3.394104, 4.149171, 21.096097], [1.940477, 2.513075, 19.214937], [1.996116, 5.35979, 18.830055], [3.457915, 3.72972, 16.974462], [2.034656, 1.292537, 16.612089], [2.044492, 4.950631, 14.755435], [0.63155, 2.509243, 14.386517], [2.100591, 0.879453, 12.524931], [2.152939, 3.723129, 12.155641], [0.689395, 2.101342, 10.285383], [3.676167, 4.938873, 9.928809], [2.209431, 3.338456, 8.049393], [6.211123, 5.364322, 23.649697], [6.293337, 1.664527, 25.578999], [4.730673, 4.107608, 25.8834], [3.019779, 3.031409, 28.1163], [6.1269, 5.715156, 27.932858], [4.526367, 4.38156, 30.066544], [3.791799, 1.541438, 30.288517], [6.710856, 4.556665, 1.014136], [5.291962, 2.089785, 1.283921], [3.775335, 0.557839, 3.430821], [6.755774, 3.353751, 3.382444], [5.24698, 2.06708, 5.477792], [6.664459, 4.576933, 5.806129], [3.722437, 0.867405, 7.702117], [4.800761, 2.920671, 23.292357], [3.350763, 1.297603, 21.415868], [6.349603, 4.138809, 21.068493], [4.862033, 2.524049, 19.216213], [4.910823, 5.364935, 18.83869], [6.391344, 3.733703, 16.983577], [4.97826, 1.291961, 16.615782], [4.977349, 4.950859, 14.7514], [3.565727, 2.508128, 14.379977], [5.035252, 0.878784, 12.520721], [5.089918, 3.72487, 12.155658], [3.629205, 2.1033, 10.285827], [6.610818, 4.9359, 9.929737], [5.148231, 3.334574, 8.038956], [0.383781, 5.350943, 23.625633], [0.381214, 1.679267, 25.459151], [-1.182034, 4.17926, 25.96352], [6.048085, 2.924104, 28.067985], [0.446238, 5.641559, 27.972847], [-1.166951, 4.300862, 29.975533], [6.674605, 1.755495, 30.480367], [0.813414, 4.5465, 0.968354], [8.263242, 2.048933, 1.224577], [6.727654, 0.559619, 3.383409], [0.887831, 3.347919, 3.358215], [8.177105, 2.070178, 5.478049], [0.791087, 4.584282, 5.782435], [6.661413, 0.869706, 7.710745], [7.725639, 2.925075, 23.347071], [6.292157, 1.291911, 21.437191], [0.449499, 4.145371, 21.045833], [7.80259, 2.513238, 19.196259], [-0.953841, 5.364714, 18.848392], [0.516666, 3.735483, 16.986633], [7.912543, 1.291645, 16.604513], [-0.890265, 4.94812, 14.750808], [6.496426, 2.50873, 14.383749], [7.972654, 0.880077, 12.523808], [-0.780918, 3.723936, 12.155817], [6.562918, 2.100778, 10.289345], [0.739793, 4.940727, 9.935007], [-0.7135, 3.33417, 8.038684]]}}, {"cell": "(10-11) twin boundary with one Mo", "site": "in place of one Ti, 0.4 Å from site 3, with like sites only 2.87 Å apart, 10 neighbours at 2.61–3.14 Å and the next at 3.38", "energy_from_the_grain_eV": -0.178, "k_mesh": [4, 6, 1], "energy_eV": -212828.97642752377, "stress_GPa": [[1.6246, -0.3264, -1.3391], [-0.3264, 0.2485, 0.0866], [-1.3391, 0.0866, -0.2085]], "total_site_moment_bohr_magnetons": 0.0, "start_made_by": "relaxation in the learned potential PET-MAD", "start_angstrom": {"symbols": ["Ti", "Ti", "Ti", "Ti", "Ti", "Ti", "Ti", "Ti", "Ti", "Ti", "Ti", "Ti", "Ti", "Ti", "Ti", "Ti", "Ti", "Ti", "Ti", "Ti", "Ti", "Ti", "Ti", "Ti", "Ti", "Ti", "Ti", "Ti", "Ti", "Ti", "Ti", "Ti", "Ti", "Ti", "Ti", "Mo", "Ti", "Ti", "Ti", "Ti", "Ti", "Ti", "Ti", "Ti", "Ti", "Ti", "Ti", "Ti", "Ti", "Ti", "Ti", "Ti", "Ti", "Ti", "Ti", "Ti", "Ti", "Ti", "Ti", "Ti", "Ti", "Ti", "Ti", "Ti", "Ti", "Ti", "Ti", "Ti", "Ti", "Ti", "Ti", "Ti", "Ti", "Ti", "Ti", "Ti", "Ti", "Ti", "Ti", "Ti", "Ti", "Ti", "Ti", "Ti"], "cell": [[8.8053, 0.0, 0.0], [-1.46755, 5.287906, 0.0], [-0.073378, 0.969449, 31.313173]], "positions": [[3.24877, 5.373762, 23.645846], [3.216781, 1.651444, 25.563438], [1.72335, 4.163367, 25.850401], [0.220245, 2.911981, 27.967409], [3.129907, 5.68672, 27.981474], [1.63527, 4.143098, 30.284256], [0.192273, 1.699395, 30.188053], [3.269782, 4.545447, 1.037715], [2.599042, 1.794793, 1.450314], [1.010535, 0.528369, 3.539791], [4.021059, 3.306883, 3.356509], [2.476536, 2.149454, 5.455863], [3.912241, 4.597541, 5.873582], [0.936909, 0.937525, 7.656168], [1.827241, 2.909407, 23.303407], [0.37171, 1.311835, 21.417817], [3.373031, 4.154469, 21.062439], [1.913318, 2.535176, 19.195809], [1.989565, 5.385471, 18.820362], [3.460547, 3.758733, 16.967079], [2.075352, 1.322225, 16.591841], [2.076289, 4.982019, 14.738682], [0.694584, 2.547123, 14.364466], [2.161547, 0.918124, 12.511417], [2.245365, 3.771872, 12.127923], [0.775749, 2.144485, 10.275537], [3.799891, 4.996601, 9.904523], [2.334607, 3.371113, 8.066686], [6.180229, 5.368196, 23.65642], [6.15909, 1.647431, 25.554924], [4.649403, 4.145357, 25.890383], [3.102907, 2.899074, 28.007981], [6.118986, 5.649156, 27.90763], [4.559666, 4.116344, 30.059418], [3.161837, 1.641195, 30.332071], [6.097637, 4.584123, 1.007663], [5.468619, 2.079363, 1.274838], [3.957942, 0.483008, 3.622581], [7.003046, 3.408004, 3.206801], [5.443888, 2.131974, 5.473026], [6.795019, 4.602524, 5.822773], [3.875196, 0.932783, 7.670684], [4.760368, 2.906516, 23.320817], [3.311545, 1.314712, 21.417503], [6.304054, 4.153114, 21.065862], [4.848282, 2.536922, 19.194025], [4.923353, 5.385231, 18.823597], [6.395287, 3.759099, 16.967816], [5.009753, 1.32257, 16.589703], [5.013188, 4.981749, 14.741312], [3.627569, 2.547651, 14.360234], [5.09766, 0.915946, 12.515963], [5.181926, 3.772579, 12.133727], [3.719745, 2.141373, 10.285091], [6.739569, 4.992491, 9.912274], [5.278328, 3.373682, 8.066344], [0.312886, 5.376097, 23.632647], [0.305401, 1.646397, 25.550265], [-1.19493, 4.147909, 25.852548], [6.115686, 2.862572, 28.008634], [0.226013, 5.659132, 27.998555], [-1.396042, 4.193426, 30.215573], [6.161368, 1.581381, 30.382768], [0.086939, 4.595596, 0.930665], [8.411163, 1.765408, 1.314965], [6.796543, 0.517383, 3.422345], [1.114815, 3.389136, 3.216323], [8.324893, 2.148319, 5.417191], [0.934708, 4.584873, 5.83694], [6.825991, 0.93075, 7.695914], [7.700407, 2.904201, 23.303098], [6.241869, 1.313538, 21.423804], [0.436722, 4.15407, 21.054491], [7.781032, 2.536072, 19.196855], [-0.948541, 5.384731, 18.82035], [0.525963, 3.758202, 16.969925], [7.943811, 1.32265, 16.592161], [-0.856784, 4.982259, 14.743372], [6.564173, 2.547475, 14.361743], [8.036254, 0.917629, 12.517525], [-0.684558, 3.770828, 12.137911], [6.657503, 2.143874, 10.29447], [0.859716, 4.998673, 9.898948], [-0.604101, 3.380647, 8.037608]]}, "relaxed_by_dft_angstrom": {"symbols": ["Ti", "Ti", "Ti", "Ti", "Ti", "Ti", "Ti", "Ti", "Ti", "Ti", "Ti", "Ti", "Ti", "Ti", "Ti", "Ti", "Ti", "Ti", "Ti", "Ti", "Ti", "Ti", "Ti", "Ti", "Ti", "Ti", "Ti", "Ti", "Ti", "Ti", "Ti", "Ti", "Ti", "Ti", "Ti", "Mo", "Ti", "Ti", "Ti", "Ti", "Ti", "Ti", "Ti", "Ti", "Ti", "Ti", "Ti", "Ti", "Ti", "Ti", "Ti", "Ti", "Ti", "Ti", "Ti", "Ti", "Ti", "Ti", "Ti", "Ti", "Ti", "Ti", "Ti", "Ti", "Ti", "Ti", "Ti", "Ti", "Ti", "Ti", "Ti", "Ti", "Ti", "Ti", "Ti", "Ti", "Ti", "Ti", "Ti", "Ti", "Ti", "Ti", "Ti", "Ti"], "cell": [[8.8053, 0.0, 0.0], [-1.46755, 5.287906, 0.0], [-0.073378, 0.969449, 31.313173]], "positions": [[3.25885, 5.375787, 23.652376], [3.233634, 1.669852, 25.550021], [1.718585, 4.184529, 25.857231], [0.202704, 2.919865, 27.952986], [3.150392, 5.693175, 27.931095], [1.649224, 4.160894, 30.224399], [0.213137, 1.693033, 30.197953], [3.25814, 4.535818, 1.026424], [2.544291, 1.849761, 1.445526], [0.972108, 0.563705, 3.517901], [4.008174, 3.329463, 3.348061], [2.442084, 2.12789, 5.46401], [3.856411, 4.594131, 5.829238], [0.903837, 0.914514, 7.675876], [1.844116, 2.914195, 23.308971], [0.38835, 1.312066, 21.418337], [3.388685, 4.148329, 21.070929], [1.929657, 2.533537, 19.195757], [2.003506, 5.378676, 18.834499], [3.47418, 3.758658, 16.966783], [2.083186, 1.316273, 16.602267], [2.088158, 4.981927, 14.737108], [0.694913, 2.540062, 14.375527], [2.168374, 0.916016, 12.508829], [2.237076, 3.759649, 12.139662], [0.772519, 2.136297, 10.272614], [3.775283, 4.983698, 9.913845], [2.314557, 3.360919, 8.044284], [6.187361, 5.374243, 23.656471], [6.186524, 1.655019, 25.563903], [4.65506, 4.152893, 25.893335], [3.101445, 2.904865, 27.991684], [6.143728, 5.654313, 27.899243], [4.567777, 4.126836, 30.038024], [3.2163, 1.620487, 30.311777], [6.147207, 4.603427, 1.066398], [5.430593, 2.08167, 1.254146], [3.917654, 0.520681, 3.582514], [6.988034, 3.405518, 3.226207], [5.389601, 2.1228, 5.48434], [6.763336, 4.578882, 5.784848], [3.840358, 0.908698, 7.683995], [4.785366, 2.907161, 23.323512], [3.325448, 1.3136, 21.42388], [6.322126, 4.147004, 21.073316], [4.864283, 2.53521, 19.194824], [4.937574, 5.379084, 18.83177], [6.409525, 3.758263, 16.965778], [5.016323, 1.31645, 16.60147], [5.024092, 4.982195, 14.739405], [3.629969, 2.540581, 14.371113], [5.102455, 0.915026, 12.509747], [5.173832, 3.761814, 12.143114], [3.714232, 2.139718, 10.275785], [6.713306, 4.97606, 9.925354], [5.250935, 3.360984, 8.054654], [0.320131, 5.379542, 23.632435], [0.331209, 1.656586, 25.549237], [-1.200747, 4.160581, 25.853075], [6.107195, 2.871776, 28.01465], [0.236633, 5.670961, 28.008817], [-1.402822, 4.195742, 30.239052], [6.221725, 1.561418, 30.372192], [0.200019, 4.59812, 0.950578], [8.399949, 1.808247, 1.315503], [6.777493, 0.563323, 3.419219], [1.079308, 3.392185, 3.282854], [8.310648, 2.112091, 5.446047], [0.89163, 4.584787, 5.806315], [6.790137, 0.912385, 7.698824], [7.718426, 2.903694, 23.304262], [6.255119, 1.308927, 21.420862], [0.45523, 4.150136, 21.060862], [7.796782, 2.536099, 19.197611], [-0.937016, 5.379116, 18.830145], [0.540999, 3.758514, 16.969964], [7.951841, 1.31763, 16.602788], [-0.846659, 4.981909, 14.742191], [6.563866, 2.540144, 14.37151], [8.040919, 0.917014, 12.513167], [-0.694488, 3.76167, 12.146767], [6.65359, 2.137027, 10.284843], [0.841819, 4.981004, 9.912547], [-0.627023, 3.366998, 8.028431]]}}, {"cell": "clean Σ7(0001) twist boundary", "k_mesh": [5, 5, 1], "energy_eV": -210364.32520815844, "stress_GPa": [[0.4088, 0.0046, 0.0438], [0.0046, 0.4026, -0.0083], [0.0438, -0.0083, -0.0734]], "total_site_moment_bohr_magnetons": 0.0, "start_made_by": "relaxation in the learned potential PET-MAD", "start_angstrom": {"symbols": ["Ti", "Ti", "Ti", "Ti", "Ti", "Ti", "Ti", "Ti", "Ti", "Ti", "Ti", "Ti", "Ti", "Ti", "Ti", "Ti", "Ti", "Ti", "Ti", "Ti", "Ti", "Ti", "Ti", "Ti", "Ti", "Ti", "Ti", "Ti", "Ti", "Ti", "Ti", "Ti", "Ti", "Ti", "Ti", "Ti", "Ti", "Ti", "Ti", "Ti", "Ti", "Ti", "Ti", "Ti", "Ti", "Ti", "Ti", "Ti", "Ti", "Ti", "Ti", "Ti", "Ti", "Ti", "Ti", "Ti", "Ti", "Ti", "Ti", "Ti", "Ti", "Ti", "Ti", "Ti", "Ti", "Ti", "Ti", "Ti", "Ti", "Ti", "Ti", "Ti", "Ti", "Ti", "Ti", "Ti", "Ti", "Ti", "Ti", "Ti", "Ti", "Ti", "Ti", "Ti"], "cell": [[7.33775, 2.541871, 0.0], [1.46755, 7.625613, 0.0], [-0.807153, 4.109358, 27.962689]], "positions": [[0.026623, 4.550749, 22.176398], [5.825414, 6.242931, 24.492771], [1.443164, 7.153359, 22.154396], [-0.039264, 6.23098, 24.472934], [2.839313, 9.519885, 22.172895], [1.373653, 8.772107, 24.494245], [2.772875, 4.527202, 22.146873], [2.87773, 11.276286, 24.491378], [4.385766, 6.988224, 22.151148], [2.867953, 6.221687, 24.470263], [5.801226, 9.612466, 22.259482], [4.328165, 8.735731, 24.47146], [7.204472, 12.22364, 22.175711], [5.783534, 11.327519, 24.471704], [-0.05712, 4.52746, 26.816563], [8.087363, 9.731562, 1.180415], [1.414667, 7.071048, 26.822029], [0.752149, 2.10999, 1.174958], [2.874695, 9.606024, 26.821847], [2.220345, 4.650887, 1.187647], [4.339095, 12.153985, 26.8162], [3.68633, 7.198532, 1.180938], [4.343913, 7.060491, 26.81604], [3.691148, 2.105037, 1.180778], [5.809898, 9.608135, 26.809331], [5.155548, 4.652999, 1.175131], [7.278094, 12.149033, 26.82202], [6.615577, 7.187975, 1.174949], [2.20483, 8.016091, 3.504207], [8.003621, 9.708273, 5.82058], [2.246709, 2.931503, 3.525274], [0.825771, 2.035382, 5.821267], [3.702078, 5.523291, 3.525518], [2.229017, 4.646557, 5.737496], [5.16229, 8.037336, 3.526715], [3.644477, 7.270799, 5.84583], [5.152513, 2.982736, 3.5056], [5.257368, 9.73182, 5.850105], [6.65659, 5.486916, 3.502733], [5.19093, 4.739137, 5.824083], [8.069507, 8.028043, 3.524044], [6.587079, 7.105664, 5.842582], [1.187914, 5.883676, 19.805427], [6.852117, 8.249996, 17.506863], [4.00826, 4.930708, 19.802612], [2.271343, 4.645324, 17.484077], [0.864103, 8.848567, 19.831449], [6.462654, 11.196822, 17.506618], [3.422934, 7.851151, 19.801925], [1.804136, 7.528878, 17.486944], [6.150036, 6.64869, 19.827175], [4.536603, 6.490963, 17.485551], [3.073543, 10.793614, 19.823926], [-0.062819, 2.831692, 17.508059], [5.809677, 9.610839, 19.71884], [4.107738, 9.386911, 17.505388], [1.18703, 5.976793, 15.156475], [6.843214, 8.282229, 12.840503], [3.912207, 4.888755, 15.156302], [2.230226, 4.648986, 12.827987], [8.110665, 11.428146, 15.162122], [6.428339, 11.178031, 12.840684], [3.492051, 7.798444, 15.161759], [1.814521, 7.558761, 12.834696], [6.215722, 6.700261, 15.162282], [4.538192, 6.460579, 12.835219], [1.601905, 3.080992, 15.156294], [-0.080422, 2.830876, 12.834856], [5.800017, 9.610037, 15.168991], [4.118037, 9.370268, 12.840676], [1.178126, 6.009026, 10.490115], [6.842329, 8.375347, 8.191551], [3.922505, 4.872112, 10.49159], [2.220566, 4.648183, 8.278138], [8.093062, 11.42733, 10.488919], [4.9567, 3.465408, 8.173052], [3.493641, 7.768059, 10.511427], [1.880207, 7.610332, 8.169803], [6.226108, 6.730145, 10.510034], [4.607309, 6.407872, 8.195053], [1.567589, 3.0622, 10.49036], [7.16614, 5.410455, 8.165529], [5.7589, 9.613698, 10.512901], [4.021983, 9.328314, 8.194366]]}, "relaxed_by_dft_angstrom": {"symbols": ["Ti", "Ti", "Ti", "Ti", "Ti", "Ti", "Ti", "Ti", "Ti", "Ti", "Ti", "Ti", "Ti", "Ti", "Ti", "Ti", "Ti", "Ti", "Ti", "Ti", "Ti", "Ti", "Ti", "Ti", "Ti", "Ti", "Ti", "Ti", "Ti", "Ti", "Ti", "Ti", "Ti", "Ti", "Ti", "Ti", "Ti", "Ti", "Ti", "Ti", "Ti", "Ti", "Ti", "Ti", "Ti", "Ti", "Ti", "Ti", "Ti", "Ti", "Ti", "Ti", "Ti", "Ti", "Ti", "Ti", "Ti", "Ti", "Ti", "Ti", "Ti", "Ti", "Ti", "Ti", "Ti", "Ti", "Ti", "Ti", "Ti", "Ti", "Ti", "Ti", "Ti", "Ti", "Ti", "Ti", "Ti", "Ti", "Ti", "Ti", "Ti", "Ti", "Ti", "Ti"], "cell": [[7.33775, 2.541871, 0.0], [1.46755, 7.625613, 0.0], [-0.807153, 4.109358, 27.962689]], "positions": [[0.007538, 4.531087, 22.194856], [5.830472, 6.239214, 24.503041], [1.451933, 7.139139, 22.212168], [-0.025719, 6.205534, 24.46635], [2.840224, 9.545436, 22.193443], [1.378052, 8.770845, 24.504069], [2.784829, 4.533236, 22.210653], [2.882158, 11.272352, 24.502992], [4.376082, 6.989799, 22.211891], [2.869798, 6.218972, 24.490351], [5.806058, 9.609981, 22.290383], [4.308313, 8.737464, 24.465899], [7.233891, 12.211301, 22.194242], [5.804477, 11.345759, 24.466899], [-0.050602, 4.526741, 26.825124], [8.080845, 9.732282, 1.171854], [1.408092, 7.073894, 26.839852], [0.749481, 2.105907, 1.159146], [2.868053, 9.599207, 26.83786], [2.221505, 4.652288, 1.194995], [4.342495, 12.149384, 26.834923], [3.684075, 7.195319, 1.170644], [4.346168, 7.063703, 26.826334], [3.687748, 2.109639, 1.162055], [5.808738, 9.606734, 26.801983], [5.16219, 4.659815, 1.159118], [7.280762, 12.153115, 26.837832], [6.622151, 7.185128, 1.157126], [2.199771, 8.019809, 3.493937], [8.022705, 9.727936, 5.802122], [2.225766, 2.913264, 3.530079], [0.796352, 2.047722, 5.802736], [3.72193, 5.521559, 3.531079], [2.224185, 4.649041, 5.706595], [5.160445, 8.040051, 3.506627], [3.654161, 7.269223, 5.785087], [5.148085, 2.986671, 3.493986], [5.245414, 9.725786, 5.786325], [6.652191, 5.488178, 3.492909], [5.190019, 4.713587, 5.803535], [8.055962, 8.053489, 3.530628], [6.578311, 7.119883, 5.78481], [1.196551, 5.907739, 19.784879], [6.871194, 8.244237, 17.512423], [3.976363, 4.930169, 19.78408], [2.26679, 4.645786, 17.474254], [0.855242, 8.858607, 19.767669], [6.449977, 11.221532, 17.511423], [3.433357, 7.825809, 19.783466], [1.798564, 7.526868, 17.47533], [6.159613, 6.646559, 19.766432], [4.530526, 6.489388, 17.475281], [3.060123, 10.783664, 19.766154], [-0.06554, 2.829856, 17.487971], [5.804268, 9.610326, 19.68794], [4.085717, 9.368309, 17.511972], [1.190667, 5.967999, 15.140462], [6.839576, 8.291023, 12.856516], [3.911244, 4.893536, 15.140491], [2.229669, 4.650717, 12.820639], [8.1058, 11.425136, 15.143399], [6.421177, 11.177827, 12.858508], [3.485732, 7.800195, 15.153199], [1.815423, 7.554941, 12.844989], [6.21482, 6.704081, 15.151989], [4.544511, 6.458828, 12.843779], [1.609066, 3.081195, 15.13847], [-0.075557, 2.833887, 12.853579], [5.800575, 9.608305, 15.176339], [4.118999, 9.365486, 12.856487], [1.159049, 6.014785, 10.484555], [6.833692, 8.351283, 8.212099], [3.944527, 4.890713, 10.485006], [2.225975, 4.648697, 8.309038], [8.095783, 11.429166, 10.509007], [4.970121, 3.475358, 8.230824], [3.499718, 7.769634, 10.521697], [1.87063, 7.612464, 8.230546], [6.23168, 6.732154, 10.521648], [4.596886, 6.433213, 8.213512], [1.580266, 3.03749, 10.485555], [7.175001, 5.400415, 8.229309], [5.763454, 9.613237, 10.522724], [4.05388, 9.328853, 8.212898]]}}, {"cell": "Σ7(0001) twist boundary with one Mo", "site": "in place of one Ti, 0.2 Å from site 2, with like sites only 2.93 Å apart, 12 neighbours at 2.62–3.35 Å and the next at 3.75", "energy_from_the_grain_eV": -0.409, "k_mesh": [5, 5, 1], "energy_eV": -212827.38748731522, "stress_GPa": [[0.4941, 0.0364, 0.0756], [0.0364, 0.7796, 0.1967], [0.0756, 0.1967, 0.205]], "total_site_moment_bohr_magnetons": 0.0, "start_made_by": "relaxation in the learned potential PET-MAD", "start_angstrom": {"symbols": ["Ti", "Ti", "Ti", "Ti", "Ti", "Ti", "Ti", "Ti", "Ti", "Ti", "Ti", "Ti", "Ti", "Ti", "Ti", "Ti", "Ti", "Ti", "Ti", "Ti", "Ti", "Ti", "Ti", "Ti", "Ti", "Ti", "Ti", "Ti", "Ti", "Ti", "Ti", "Ti", "Ti", "Ti", "Ti", "Ti", "Ti", "Ti", "Ti", "Ti", "Ti", "Ti", "Ti", "Ti", "Ti", "Ti", "Ti", "Ti", "Ti", "Ti", "Mo", "Ti", "Ti", "Ti", "Ti", "Ti", "Ti", "Ti", "Ti", "Ti", "Ti", "Ti", "Ti", "Ti", "Ti", "Ti", "Ti", "Ti", "Ti", "Ti", "Ti", "Ti", "Ti", "Ti", "Ti", "Ti", "Ti", "Ti", "Ti", "Ti", "Ti", "Ti", "Ti", "Ti"], "cell": [[7.33775, 2.541871, 0.0], [1.46755, 7.625613, 0.0], [-0.807153, 4.109358, 27.962689]], "positions": [[-0.057485, 4.369162, 22.039478], [5.796193, 6.161371, 24.495516], [1.462777, 7.046962, 22.183056], [-0.039743, 6.102265, 24.434674], [2.844202, 9.445512, 22.207437], [1.345877, 8.675527, 24.511769], [2.765955, 4.423622, 22.276004], [2.824817, 11.198723, 24.513313], [4.378929, 6.901919, 22.164482], [2.850759, 6.153154, 24.487315], [5.796053, 9.502566, 22.27817], [4.28619, 8.665517, 24.481434], [7.174434, 12.097801, 22.260072], [5.769738, 11.240209, 24.486197], [-0.078569, 4.458403, 26.807585], [8.06137, 9.679489, 1.173853], [1.380671, 6.996894, 26.831572], [0.73331, 2.053562, 1.161941], [2.848691, 9.530546, 26.838049], [2.204811, 4.595059, 1.196748], [4.315098, 12.077301, 26.841727], [3.663166, 7.142702, 1.1717], [4.318185, 6.993839, 26.825792], [3.669629, 2.0573, 1.167555], [5.79703, 9.530584, 26.801973], [5.148414, 4.607947, 1.163391], [7.258755, 12.088821, 26.846229], [6.603746, 7.131645, 1.160045], [2.185711, 7.984016, 3.489424], [8.026769, 9.699118, 5.802332], [2.214204, 2.864057, 3.538625], [0.780743, 2.01716, 5.822119], [3.706782, 5.477172, 3.530147], [2.215563, 4.607554, 5.710779], [5.151842, 7.999233, 3.511618], [3.644799, 7.229337, 5.765043], [5.135326, 2.946648, 3.50134], [5.251619, 9.692637, 5.804731], [6.642133, 5.451283, 3.501422], [5.181423, 4.696698, 5.798303], [8.047834, 8.011626, 3.531762], [6.574812, 7.100706, 5.805482], [1.092869, 5.902966, 19.739283], [6.917106, 8.342859, 17.450187], [3.919994, 4.989781, 19.85502], [2.318675, 4.737757, 17.488651], [0.835107, 8.981989, 19.818608], [6.480935, 11.31865, 17.54918], [3.391039, 7.870294, 19.813729], [1.82112, 7.617014, 17.500905], [6.029614, 6.691566, 19.726615], [4.601412, 6.578093, 17.529692], [3.053817, 10.793608, 19.79831], [-0.005111, 2.954536, 17.510705], [5.777964, 9.620036, 19.685883], [4.114615, 9.457203, 17.51676], [1.239835, 6.057626, 15.14082], [6.880263, 8.364535, 12.85845], [3.958248, 4.984381, 15.15725], [2.273174, 4.719099, 12.832715], [8.147158, 11.508523, 15.173206], [6.462813, 11.253856, 12.872659], [3.527444, 7.881417, 15.173097], [1.854456, 7.630477, 12.858123], [6.249971, 6.78664, 15.157826], [4.57523, 6.533562, 12.856845], [1.644959, 3.169704, 15.150933], [-0.038943, 2.904416, 12.868792], [5.83634, 9.709462, 15.181522], [4.155637, 9.433241, 12.869605], [1.194552, 6.070962, 10.494275], [6.861912, 8.383421, 8.21923], [3.985432, 4.94927, 10.48779], [2.26337, 4.701194, 8.316075], [8.130096, 11.481586, 10.520074], [5.005119, 3.505343, 8.239059], [3.529198, 7.8269, 10.525567], [1.897745, 7.654029, 8.220661], [6.260139, 6.79032, 10.535551], [4.63259, 6.484433, 8.208397], [1.615731, 3.10315, 10.501396], [7.21859, 5.443504, 8.261468], [5.796365, 9.671822, 10.53315], [4.073739, 9.379732, 8.236695]]}, "relaxed_by_dft_angstrom": {"symbols": ["Ti", "Ti", "Ti", "Ti", "Ti", "Ti", "Ti", "Ti", "Ti", "Ti", "Ti", "Ti", "Ti", "Ti", "Ti", "Ti", "Ti", "Ti", "Ti", "Ti", "Ti", "Ti", "Ti", "Ti", "Ti", "Ti", "Ti", "Ti", "Ti", "Ti", "Ti", "Ti", "Ti", "Ti", "Ti", "Ti", "Ti", "Ti", "Ti", "Ti", "Ti", "Ti", "Ti", "Ti", "Ti", "Ti", "Ti", "Ti", "Ti", "Ti", "Mo", "Ti", "Ti", "Ti", "Ti", "Ti", "Ti", "Ti", "Ti", "Ti", "Ti", "Ti", "Ti", "Ti", "Ti", "Ti", "Ti", "Ti", "Ti", "Ti", "Ti", "Ti", "Ti", "Ti", "Ti", "Ti", "Ti", "Ti", "Ti", "Ti", "Ti", "Ti", "Ti", "Ti"], "cell": [[7.33775, 2.541871, 0.0], [1.46755, 7.625613, 0.0], [-0.807153, 4.109358, 27.962689]], "positions": [[-0.045023, 4.406315, 22.042234], [5.816657, 6.163926, 24.475554], [1.455398, 7.048443, 22.195119], [-0.034921, 6.103676, 24.424699], [2.833013, 9.444289, 22.204516], [1.360954, 8.674656, 24.511974], [2.775152, 4.43219, 22.246114], [2.836278, 11.200926, 24.501217], [4.387682, 6.908363, 22.141741], [2.875445, 6.16051, 24.476126], [5.784094, 9.514395, 22.268003], [4.305525, 8.666048, 24.471694], [7.181335, 12.094861, 22.242071], [5.776908, 11.238081, 24.484272], [-0.075458, 4.460039, 26.805977], [8.064066, 9.67746, 1.163877], [1.386876, 6.997906, 26.831175], [0.735898, 2.050577, 1.158569], [2.856779, 9.535083, 26.834657], [2.205282, 4.591489, 1.190549], [4.317594, 12.08103, 26.834435], [3.664013, 7.141383, 1.166526], [4.324905, 6.997599, 26.817391], [3.672074, 2.054869, 1.159805], [5.802176, 9.531187, 26.804229], [5.149749, 4.60469, 1.159763], [7.263148, 12.092143, 26.841545], [6.604428, 7.130102, 1.159202], [2.184866, 7.981733, 3.488932], [8.021216, 9.690976, 5.799144], [2.213419, 2.867367, 3.534837], [0.779207, 2.014859, 5.823975], [3.704986, 5.476321, 3.531408], [2.213263, 4.607131, 5.713958], [5.155434, 7.998909, 3.514148], [3.646507, 7.228373, 5.769102], [5.134333, 2.941983, 3.498968], [5.244111, 9.688283, 5.793658], [6.640186, 5.449053, 3.503047], [5.175881, 4.685107, 5.801381], [8.048676, 8.007372, 3.528926], [6.5726, 7.09478, 5.803253], [1.142231, 5.932103, 19.759411], [6.894419, 8.316673, 17.457995], [3.947127, 4.993376, 19.863747], [2.317633, 4.732814, 17.497844], [0.831659, 8.949529, 19.814885], [6.482899, 11.308899, 17.540656], [3.405073, 7.920906, 19.789342], [1.808416, 7.610687, 17.512275], [5.999502, 6.724238, 19.779227], [4.589557, 6.563324, 17.513905], [3.064621, 10.825063, 19.82352], [-0.01711, 2.934546, 17.503439], [5.782926, 9.680756, 19.697985], [4.11852, 9.465012, 17.513765], [1.228642, 6.038566, 15.155174], [6.875017, 8.355032, 12.856486], [3.94168, 4.960145, 15.164182], [2.26512, 4.712919, 12.83855], [8.138818, 11.498217, 15.177907], [6.457947, 11.244362, 12.874381], [3.518027, 7.871285, 15.18107], [1.849779, 7.621093, 12.863608], [6.243934, 6.768015, 15.183773], [4.568419, 6.527831, 12.862633], [1.633536, 3.160676, 15.16487], [-0.045947, 2.895385, 12.86369], [5.832743, 9.693079, 15.190187], [4.149735, 9.427086, 12.872733], [1.191747, 6.06954, 10.497136], [6.860252, 8.390545, 8.218203], [3.980086, 4.948911, 10.495802], [2.259689, 4.703303, 8.317604], [8.130985, 11.474934, 10.517763], [5.002883, 3.520147, 8.248894], [3.525765, 7.825848, 10.525332], [1.894351, 7.66174, 8.21918], [6.255767, 6.788246, 10.541884], [4.625423, 6.487844, 8.211839], [1.612829, 3.1015, 10.503574], [7.216066, 5.44857, 8.256346], [5.793396, 9.670321, 10.533628], [4.07401, 9.387058, 8.232765]]}}, {"cell": "Σ7(0001) twist boundary with one Mo", "site": "in place of one Ti, 0.1 Å from site 3, with like sites only 2.95 Å apart, 12 neighbours at 2.57–3.37 Å and the next at 3.79", "energy_from_the_grain_eV": -0.341, "k_mesh": [5, 5, 1], "energy_eV": -212827.32086751028, "stress_GPa": [[0.72, 0.0382, 0.1025], [0.0382, 0.6028, 0.1427], [0.1025, 0.1427, 0.1548]], "total_site_moment_bohr_magnetons": 0.0, "start_made_by": "relaxation in the learned potential PET-MAD", "start_angstrom": {"symbols": ["Ti", "Ti", "Ti", "Ti", "Ti", "Ti", "Ti", "Ti", "Ti", "Ti", "Ti", "Ti", "Ti", "Ti", "Ti", "Ti", "Ti", "Ti", "Ti", "Ti", "Ti", "Ti", "Ti", "Ti", "Ti", "Ti", "Ti", "Ti", "Ti", "Ti", "Ti", "Ti", "Ti", "Ti", "Ti", "Ti", "Ti", "Ti", "Ti", "Ti", "Ti", "Ti", "Ti", "Ti", "Ti", "Ti", "Ti", "Ti", "Mo", "Ti", "Ti", "Ti", "Ti", "Ti", "Ti", "Ti", "Ti", "Ti", "Ti", "Ti", "Ti", "Ti", "Ti", "Ti", "Ti", "Ti", "Ti", "Ti", "Ti", "Ti", "Ti", "Ti", "Ti", "Ti", "Ti", "Ti", "Ti", "Ti", "Ti", "Ti", "Ti", "Ti", "Ti", "Ti"], "cell": [[7.33775, 2.541871, 0.0], [1.46755, 7.625613, 0.0], [-0.807153, 4.109358, 27.962689]], "positions": [[-0.00973, 4.532879, 22.216005], [5.76247, 6.248061, 24.48326], [1.340174, 7.134468, 22.292263], [-0.081417, 6.196333, 24.488612], [2.800505, 9.528411, 22.139409], [1.337355, 8.7877, 24.516288], [2.774302, 4.49447, 22.21724], [2.832817, 11.26068, 24.497312], [4.268167, 6.973842, 22.069783], [2.824823, 6.21049, 24.486515], [5.741078, 9.576869, 22.303897], [4.242028, 8.728192, 24.460444], [7.197899, 12.201062, 22.192685], [5.770296, 11.328255, 24.476341], [-0.095833, 4.510762, 26.826671], [8.043046, 9.727803, 1.173433], [1.367895, 7.070494, 26.847463], [0.71448, 2.100804, 1.163427], [2.830438, 9.595, 26.837544], [2.182462, 4.649575, 1.199065], [4.296639, 12.147085, 26.83384], [3.6488, 7.192788, 1.171203], [4.303101, 7.059677, 26.806489], [3.653245, 2.107421, 1.164401], [5.761336, 9.599223, 26.807437], [5.12733, 4.652564, 1.162441], [7.234656, 12.151992, 26.836743], [6.585103, 7.179564, 1.162014], [2.170828, 8.012685, 3.495115], [8.006875, 9.721808, 5.810335], [2.197937, 2.902285, 3.536069], [0.774676, 2.035527, 5.812424], [3.691481, 5.511076, 3.531542], [2.198443, 4.636111, 5.710864], [5.133341, 8.032129, 3.510949], [3.633975, 7.250279, 5.78056], [5.121442, 2.978905, 3.496041], [5.228795, 9.716577, 5.790029], [6.625005, 5.482344, 3.500353], [5.16552, 4.707971, 5.801602], [8.026063, 8.045936, 3.535086], [6.553915, 7.111164, 5.803554], [1.383824, 5.977624, 19.823169], [6.93687, 8.260989, 17.554296], [4.045374, 4.943323, 19.797617], [2.304521, 4.638339, 17.468846], [0.981485, 8.876711, 19.796154], [6.497219, 11.221415, 17.523875], [3.609917, 7.888585, 19.757423], [1.866852, 7.54677, 17.477867], [6.219766, 6.690651, 19.777807], [4.569399, 6.493806, 17.467996], [3.156742, 10.821894, 19.762879], [-0.041555, 2.851674, 17.501641], [5.908036, 9.640247, 19.729355], [4.120432, 9.359155, 17.541392], [1.226145, 5.978249, 15.159166], [6.86651, 8.29595, 12.872814], [3.953654, 4.894749, 15.148243], [2.255713, 4.655095, 12.833002], [8.136296, 11.430019, 15.158971], [6.446319, 11.178263, 12.867872], [3.519829, 7.80346, 15.157441], [1.839932, 7.558447, 12.852332], [6.257552, 6.718405, 15.16318], [4.573223, 6.458782, 12.849284], [1.646386, 3.078991, 15.147657], [-0.04839, 2.835428, 12.867263], [5.832847, 9.612379, 15.194903], [4.147667, 9.368526, 12.868167], [1.181147, 6.015852, 10.496877], [6.853055, 8.350578, 8.2259], [3.967948, 4.894559, 10.490189], [2.247946, 4.653471, 8.316139], [8.115206, 11.431357, 10.517604], [4.990228, 3.469682, 8.230045], [3.518917, 7.773317, 10.527872], [1.883029, 7.610956, 8.235911], [6.251223, 6.736389, 10.533952], [4.614336, 6.441794, 8.211803], [1.601954, 3.043331, 10.495773], [7.194187, 5.405339, 8.250245], [5.784039, 9.616814, 10.530443], [4.06535, 9.331981, 8.224856]]}, "relaxed_by_dft_angstrom": {"symbols": ["Ti", "Ti", "Ti", "Ti", "Ti", "Ti", "Ti", "Ti", "Ti", "Ti", "Ti", "Ti", "Ti", "Ti", "Ti", "Ti", "Ti", "Ti", "Ti", "Ti", "Ti", "Ti", "Ti", "Ti", "Ti", "Ti", "Ti", "Ti", "Ti", "Ti", "Ti", "Ti", "Ti", "Ti", "Ti", "Ti", "Ti", "Ti", "Ti", "Ti", "Ti", "Ti", "Ti", "Ti", "Ti", "Ti", "Ti", "Ti", "Mo", "Ti", "Ti", "Ti", "Ti", "Ti", "Ti", "Ti", "Ti", "Ti", "Ti", "Ti", "Ti", "Ti", "Ti", "Ti", "Ti", "Ti", "Ti", "Ti", "Ti", "Ti", "Ti", "Ti", "Ti", "Ti", "Ti", "Ti", "Ti", "Ti", "Ti", "Ti", "Ti", "Ti", "Ti", "Ti"], "cell": [[7.33775, 2.541871, 0.0], [1.46755, 7.625613, 0.0], [-0.807153, 4.109358, 27.962689]], "positions": [[0.006776, 4.483925, 22.175065], [5.764789, 6.24073, 24.463972], [1.379441, 7.097014, 22.246992], [-0.054023, 6.180122, 24.480825], [2.825787, 9.485577, 22.148433], [1.354168, 8.770553, 24.512453], [2.78206, 4.455804, 22.24261], [2.839492, 11.2352, 24.499136], [4.317895, 6.969883, 22.046936], [2.853021, 6.207319, 24.459489], [5.787317, 9.549244, 22.293945], [4.267338, 8.718716, 24.463224], [7.188082, 12.166488, 22.216892], [5.782525, 11.297911, 24.491008], [-0.09222, 4.504134, 26.815861], [8.046869, 9.726532, 1.165993], [1.378574, 7.06805, 26.838614], [0.720942, 2.095466, 1.161533], [2.845211, 9.592, 26.843374], [2.184189, 4.645175, 1.194754], [4.299851, 12.143936, 26.830107], [3.649711, 7.190366, 1.170502], [4.309905, 7.053649, 26.797784], [3.657847, 2.10464, 1.156071], [5.775394, 9.588693, 26.80893], [5.130544, 4.648436, 1.160761], [7.247836, 12.151744, 26.834749], [6.587177, 7.177879, 1.156057], [2.167184, 8.016398, 3.495859], [7.999654, 9.725463, 5.811869], [2.196145, 2.906857, 3.53366], [0.767854, 2.042139, 5.813677], [3.686747, 5.514316, 3.531331], [2.191192, 4.642975, 5.712408], [5.13406, 8.032463, 3.513139], [3.628909, 7.258455, 5.784345], [5.118767, 2.980248, 3.493681], [5.218896, 9.719752, 5.780298], [6.624138, 5.487093, 3.501275], [5.155485, 4.710356, 5.801712], [8.024096, 8.048515, 3.531945], [6.545999, 7.115579, 5.800124], [1.23826, 5.944073, 19.823183], [6.920342, 8.289314, 17.534795], [3.99426, 4.962512, 19.82794], [2.314252, 4.674889, 17.494398], [0.927117, 8.893061, 19.831983], [6.498039, 11.244901, 17.556074], [3.53174, 7.848551, 19.76421], [1.872471, 7.587678, 17.485132], [6.172725, 6.697928, 19.756801], [4.566637, 6.516663, 17.432582], [3.081885, 10.84789, 19.803733], [-0.045503, 2.874734, 17.511177], [5.841936, 9.644561, 19.722195], [4.115023, 9.386078, 17.507736], [1.243222, 5.992902, 15.172509], [6.881544, 8.303574, 12.872446], [3.959224, 4.897564, 15.162309], [2.264094, 4.661267, 12.839538], [8.144389, 11.441941, 15.178983], [6.459149, 11.187678, 12.875918], [3.525749, 7.824219, 15.176512], [1.850474, 7.566197, 12.853517], [6.265941, 6.726249, 15.157415], [4.57979, 6.468196, 12.844328], [1.647211, 3.098901, 15.159946], [-0.039067, 2.839082, 12.868501], [5.842306, 9.625545, 15.201795], [4.16001, 9.379306, 12.858472], [1.19222, 6.015768, 10.499692], [6.860755, 8.348634, 8.225943], [3.972576, 4.895, 10.495913], [2.252454, 4.64986, 8.315491], [8.12111, 11.429446, 10.516904], [4.995862, 3.473804, 8.234008], [3.525819, 7.775412, 10.531514], [1.885953, 7.610411, 8.235708], [6.256681, 6.737474, 10.534766], [4.615711, 6.439549, 8.211147], [1.609971, 3.044277, 10.497006], [7.19804, 5.400455, 8.251055], [5.793606, 9.61809, 10.530796], [4.07329, 9.331177, 8.219502]]}}, {"cell": "Σ7(0001) twist boundary with one Mo", "site": "in place of one Ti, 0.7 Å from site 1, with like sites only 2.60 Å apart, 11 neighbours at 2.54–3.09 Å and the next at 3.43", "energy_from_the_grain_eV": -0.284, "k_mesh": [5, 5, 1], "energy_eV": -212827.26454915374, "stress_GPa": [[0.4108, 0.0547, -0.7652], [0.0547, 0.864, -0.0769], [-0.7652, -0.0769, 0.0774]], "total_site_moment_bohr_magnetons": 0.0, "start_made_by": "relaxation in the learned potential PET-MAD", "start_angstrom": {"symbols": ["Ti", "Ti", "Ti", "Ti", "Ti", "Ti", "Ti", "Ti", "Ti", "Ti", "Ti", "Ti", "Ti", "Ti", "Ti", "Ti", "Ti", "Ti", "Ti", "Ti", "Ti", "Ti", "Ti", "Ti", "Ti", "Ti", "Ti", "Ti", "Ti", "Ti", "Ti", "Ti", "Ti", "Ti", "Ti", "Ti", "Ti", "Ti", "Ti", "Ti", "Ti", "Ti", "Ti", "Ti", "Ti", "Ti", "Ti", "Ti", "Ti", "Ti", "Ti", "Ti", "Ti", "Ti", "Ti", "Ti", "Ti", "Ti", "Ti", "Ti", "Ti", "Ti", "Ti", "Ti", "Ti", "Ti", "Ti", "Ti", "Ti", "Ti", "Ti", "Ti", "Ti", "Mo", "Ti", "Ti", "Ti", "Ti", "Ti", "Ti", "Ti", "Ti", "Ti", "Ti"], "cell": [[7.33775, 2.541871, 0.0], [1.46755, 7.625613, 0.0], [-0.807153, 4.109358, 27.962689]], "positions": [[-0.125138, 4.536432, 22.238801], [5.639647, 6.215865, 24.503536], [1.279422, 7.117738, 22.274432], [-0.231566, 6.190326, 24.483914], [2.687064, 9.55885, 22.171187], [1.200023, 8.754597, 24.533417], [2.680762, 4.522978, 22.180428], [2.700761, 11.25659, 24.501132], [4.236103, 6.933868, 22.197089], [2.682636, 6.187831, 24.499583], [5.622876, 9.58597, 22.28968], [4.106405, 8.701362, 24.463955], [7.11179, 12.157095, 22.222466], [5.613762, 11.310023, 24.483174], [-0.292388, 4.487503, 26.836848], [7.779295, 9.690537, 1.183038], [1.164352, 7.036321, 26.858405], [0.448401, 2.067134, 1.174609], [2.631454, 9.567757, 26.840517], [1.922743, 4.608742, 1.221676], [4.100701, 12.117214, 26.849137], [3.389838, 7.141052, 1.172854], [4.099168, 7.029271, 26.833055], [3.376334, 2.07791, 1.180113], [5.56109, 9.569449, 26.816246], [4.867239, 4.617355, 1.174946], [7.035812, 12.117644, 26.845397], [6.337788, 7.144411, 1.167246], [1.897184, 7.986701, 3.485305], [7.726489, 9.755109, 5.814931], [1.823992, 2.888709, 3.570986], [0.266333, 1.958282, 5.822392], [3.344066, 5.409499, 3.53303], [1.736437, 4.609466, 5.971384], [4.834907, 7.990498, 3.500302], [3.391363, 7.084635, 5.706703], [4.817439, 2.920722, 3.513786], [4.764974, 9.678646, 5.70253], [6.262227, 5.428026, 3.529151], [4.681369, 4.641968, 5.874957], [7.747109, 8.022528, 3.518046], [6.282399, 7.135952, 5.75993], [1.349479, 5.917616, 19.804231], [7.054229, 8.244371, 17.523978], [4.057816, 4.921276, 19.794255], [2.431658, 4.664879, 17.458998], [0.955645, 8.869651, 19.821596], [6.613991, 11.232591, 17.510993], [3.560724, 7.872901, 19.749561], [1.962508, 7.550525, 17.489761], [6.280841, 6.627123, 19.753823], [4.696512, 6.500431, 17.481998], [3.217832, 10.745842, 19.712941], [0.09809, 2.831511, 17.491557], [5.970693, 9.606681, 19.692263], [4.280936, 9.375439, 17.495572], [1.416929, 5.997841, 15.144345], [7.132815, 8.318384, 12.857272], [4.147499, 4.91344, 15.136475], [2.520783, 4.69366, 12.827575], [8.326406, 11.44351, 15.143399], [6.703988, 11.218919, 12.846044], [3.702991, 7.817855, 15.139962], [2.095486, 7.589062, 12.82576], [6.437166, 6.733297, 15.155303], [4.81774, 6.494576, 12.83689], [1.832227, 3.101266, 15.139227], [0.203898, 2.866558, 12.865628], [6.028859, 9.633982, 15.166186], [4.40987, 9.384921, 12.855984], [1.482989, 6.012025, 10.482417], [7.298702, 8.328795, 8.193896], [4.245019, 4.936835, 10.442378], [2.928423, 4.830958, 8.251978], [8.475867, 11.501328, 10.509735], [5.531535, 3.607632, 8.242314], [3.819302, 7.83766, 10.476347], [2.197087, 7.624632, 8.173509], [6.524292, 6.760653, 10.531216], [4.968695, 6.577321, 8.153106], [1.933841, 3.127011, 10.558791], [7.80207, 5.636343, 8.293352], [6.157667, 9.650397, 10.510764], [4.587274, 9.531908, 8.312911]]}, "relaxed_by_dft_angstrom": {"symbols": ["Ti", "Ti", "Ti", "Ti", "Ti", "Ti", "Ti", "Ti", "Ti", "Ti", "Ti", "Ti", "Ti", "Ti", "Ti", "Ti", "Ti", "Ti", "Ti", "Ti", "Ti", "Ti", "Ti", "Ti", "Ti", "Ti", "Ti", "Ti", "Ti", "Ti", "Ti", "Ti", "Ti", "Ti", "Ti", "Ti", "Ti", "Ti", "Ti", "Ti", "Ti", "Ti", "Ti", "Ti", "Ti", "Ti", "Ti", "Ti", "Ti", "Ti", "Ti", "Ti", "Ti", "Ti", "Ti", "Ti", "Ti", "Ti", "Ti", "Ti", "Ti", "Ti", "Ti", "Ti", "Ti", "Ti", "Ti", "Ti", "Ti", "Ti", "Ti", "Ti", "Ti", "Mo", "Ti", "Ti", "Ti", "Ti", "Ti", "Ti", "Ti", "Ti", "Ti", "Ti"], "cell": [[7.33775, 2.541871, 0.0], [1.46755, 7.625613, 0.0], [-0.807153, 4.109358, 27.962689]], "positions": [[-0.203196, 4.504928, 22.238926], [5.603764, 6.196108, 24.505864], [1.226748, 7.086269, 22.26971], [-0.268047, 6.181353, 24.478096], [2.656187, 9.536462, 22.163997], [1.177849, 8.737383, 24.537489], [2.640217, 4.506736, 22.169302], [2.665951, 11.249035, 24.485505], [4.175642, 6.93574, 22.230382], [2.660293, 6.165301, 24.498319], [5.571878, 9.574021, 22.288408], [4.089026, 8.698739, 24.478599], [7.061133, 12.13105, 22.245561], [5.57453, 11.286648, 24.48994], [-0.309396, 4.483267, 26.837423], [7.783087, 9.691857, 1.191037], [1.151081, 7.030032, 26.863803], [0.450215, 2.070644, 1.1753], [2.616672, 9.571048, 26.838902], [1.913715, 4.609412, 1.209034], [4.083052, 12.111171, 26.843624], [3.38684, 7.138235, 1.172546], [4.076715, 7.023806, 26.848886], [3.37603, 2.072708, 1.193483], [5.545204, 9.564965, 26.835739], [4.853269, 4.608736, 1.176936], [7.016519, 12.111244, 26.85102], [6.327305, 7.149148, 1.175507], [1.897301, 7.996891, 3.488188], [7.729864, 9.740346, 5.829877], [1.834668, 2.939421, 3.591997], [0.305533, 1.991214, 5.787369], [3.313512, 5.429499, 3.535683], [1.770673, 4.621272, 5.972979], [4.82157, 7.980548, 3.517602], [3.368422, 7.123657, 5.765564], [4.8255, 2.918745, 3.532122], [4.799545, 9.694317, 5.741769], [6.254325, 5.433253, 3.522909], [4.710527, 4.676332, 5.833761], [7.758435, 8.009372, 3.524163], [6.282189, 7.134135, 5.778811], [1.398592, 5.949704, 19.789426], [7.087417, 8.281906, 17.515355], [4.110221, 4.94682, 19.797034], [2.466933, 4.683058, 17.449971], [0.999803, 8.8886, 19.827753], [6.649658, 11.239277, 17.505461], [3.638639, 7.893881, 19.754624], [2.009982, 7.578885, 17.498688], [6.354579, 6.670106, 19.716912], [4.732633, 6.507061, 17.481098], [3.264983, 10.753781, 19.714929], [0.129226, 2.837644, 17.488571], [6.017367, 9.641302, 19.69966], [4.331823, 9.393625, 17.488762], [1.441212, 6.015675, 15.146704], [7.142574, 8.308894, 12.842562], [4.17704, 4.919354, 15.13847], [2.531189, 4.692415, 12.824732], [8.348399, 11.450303, 15.148034], [6.72225, 11.215934, 12.831138], [3.728972, 7.827751, 15.137737], [2.108037, 7.597361, 12.821421], [6.462545, 6.742158, 15.148171], [4.823101, 6.501225, 12.830908], [1.854654, 3.105079, 15.142769], [0.205241, 2.875664, 12.851123], [6.051424, 9.644709, 15.145614], [4.414135, 9.392438, 12.834765], [1.51177, 6.012142, 10.52154], [7.30104, 8.33007, 8.208268], [4.220018, 4.91685, 10.477932], [2.897023, 4.803745, 8.247214], [8.46651, 11.489318, 10.486893], [5.458178, 3.572156, 8.214276], [3.813813, 7.807328, 10.469036], [2.1906, 7.644801, 8.174079], [6.512967, 6.741814, 10.51978], [4.970397, 6.533791, 8.14011], [1.909978, 3.152253, 10.555392], [7.732187, 5.578403, 8.245308], [6.158567, 9.644565, 10.499359], [4.543013, 9.447278, 8.306895]]}}], "run_times": ["r²SCAN lattice constants in the DFT code (2 atoms): 86 s on 16 vCPUs (Intel Xeon).", "r²SCAN equation of state in the DFT code (2 atoms): 23 s on 16 vCPUs (Intel Xeon).", "vibrations with the learned potential PET-MAD (96 atoms): 45 s on 16 vCPUs (AMD EPYC).", "search for sites, and vibrations, with the learned potential PET-MAD, 4 runs (84 to 112 atoms): 91 to 312 s each on 16 vCPUs (AMD EPYC, Intel Xeon).", "r²SCAN relaxation, 15 runs (84 to 113 atoms): 31 to 1,440 s each on 16 vCPUs (AMD EPYC, Intel Xeon).", "search for the boundary's structure with the learned potential PET-MAD, 3 runs (84 to 112 atoms): 113 to 236 s each on 16 vCPUs (AMD EPYC, Intel Xeon)."]}